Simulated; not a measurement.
{"material": "Re in Ti at 750 K", "family": "solutes at the grain boundaries of liners, plugs and other chip metals", "design": {"metal": "Ti", "solute": "Re", "kelvin": 750}, "subject": "A solute's segregation to high-angle grain boundaries of a metal", "method": "The DFT code: r²SCAN with PAW at 420 eV and Gaussian smearing of 0.2 eV, extrapolated to none, with spin where the host is Co, and a starting spin on solutes that may keep one. One solute lies in a crystal of 96 to 128 atoms, or at one of three high-angle boundaries in a periodic bicrystal of 80 to 112. The learned potential PET-OMat (or PET-MAD, for Ti, and for O and F in Co, Mo and W) picks up to four sites at each, and DFT relaxes them. The boundaries' widths, the harmonic vibrations and the thermal expansion come from such a potential. White and Coghlan's isotherm combines the sites. Each energy is corrected, from DFT's stress, for the strain that the cell would release if the grain could swell or the boundary widen. The boundary's stiffness is the potential's.", "check_against_measurements": {"summary": "No usable free energy of one solute was found measured in any of these metals, so the checks are on others. On fourteen pairs in Cu, Ni, Al, Pt and Nb, the change between two solutes was 0.28 eV off, against 0.46 for predicting no change, and on ten in Fe it was 0.55 against 0.35, mostly since P and S were 1.1 and 0.7 eV too strong, with nearly every large change in the right direction. The measured values were about 0.6 of ours, so the error grows with the strength. Four pairs in hcp metals were checked, which is too few for a verdict. Ca and Y in Mg (−0.37 and −0.25 eV) were near the −0.32 and −0.27 that we derived from single boundaries' profiles (Mouhib 2024, whose own value from the peak is about −0.16, and Robson 2016). Co and Cr in Zr were too strong by 1.2 and 0.5 eV, against tracer diffusion's −0.07 and 0 (Corvalán Moya 2007), and the cause is unchecked. In an as-grown Ru film, which needn't be at equilibrium, one impurity that segregates in our calculation wasn't enriched at the boundaries (Wang and co-workers). Nothing checks the deepest site or the added volume, and the clean boundaries' energies, which the reports print, failed a check against hot metals, by threefold in W and Mo.", "properties": {"free energy of segregation to the boundaries": {"bar": "unchecked", "least_change_taken_as_resolved": "0.7 eV"}}, "failed": {"a clean boundary's energy": "an error in a change of 0.60 in the logarithm, against a bar of 0.30 and 0.50 for predicting no change"}}, "limits": "Three ordered boundaries stand for a polycrystal's. The sites fill independently, so solutes neither attract nor repel one another, beyond their own images 5 to 10 Å away. Whether the solute would dissolve or precipitate isn't tested. A site is set aside if the boundary rebuilds around it and stays so without the solute. In the small cell one grain can slide about 1 Å towards a solute. Such sites are kept, and their number is rough. A solute with no preference comes out near −0.05 eV, since the sites that are counted can make several monolayers. The boundaries in Ti, hcp Co and Au include twins or other boundaries of low energy, since some that are more general rebuild in the potential. r²SCAN in the DFT code gives hcp Co a fault of −75 mJ/m², against a measured 27 (Korner 1983), and magnetises Pd, which is held nonmagnetic here. The causes are unchecked. A solute with spin starts from one state in each cell, and no lower one is sought. In test cells of non-magnetic metals, of which only Cu's had a grain boundary, other starts lowered none by more than 0.13 eV, except Co in Au (0.7 eV). At the twist boundaries of Ti and hcp Co, the k-mesh lacks some of the cell's symmetry along its long axis, which the DFT code may warn of. The effect wasn't measured.", "values": [{"property": "volume that one dissolved atom adds", "value": -4.206, "unit": "Å³"}, {"property": "free energy of segregation to the boundaries", "value": -0.754, "unit": "eV"}, {"property": "segregation energy at the deepest site that was calculated", "value": -0.812, "unit": "eV"}], "free_energy_of_segregation_eV_by_kelvin": {"400": -0.701, "500": -0.719, "600": -0.734, "700": -0.748, "800": -0.762, "900": -0.777}, "report": "Ti is hcp here, with a = 2.935 Å, c = 4.637 Å and a bulk modulus of 118 GPa.\nIn the grain, Re (in place of one Ti, 12 neighbours at 2.64–3.14 Å and the next at 3.70) changes the volume by -4.21 Å³, or -24% of one Ti atom's. The learned potential PET-MAD relaxed that cell, and r²SCAN relaxed it further.\nThe energy to move one Re from the grain to each site, without vibrations, so that a negative one attracts it. The learned potential PET-MAD picked and first relaxed these sites, and r²SCAN in the DFT code relaxed them further wherever its forces asked for that. A site's number names a place in that clean boundary, and is the same for every solute in this metal. Its count can take in other sites that are nearly alike.\n  Σ13(31-40) tilt, clean 0.84 J/m² at 0 K:\n    -0.74 eV, counted as 2.0 sites/nm² (in place of one Ti, 0.2 Å from site 1, 6 neighbours at 2.36–2.81 Å and the next at 3.06)\n    -0.59 eV, counted as 2.0 sites/nm² (in place of one Ti, 0.2 Å from site 10, 12 neighbours at 2.50–3.39 Å and the next at 3.75)\n    -0.58 eV, counted as 2.0 sites/nm² (in place of one Ti, 0.3 Å from site 8, 11 neighbours at 2.33–3.22 Å and the next at 3.48)\n    -0.29 eV, counted as 2.0 sites/nm² (interstitial, 12 neighbours at 2.47–3.30 Å and the next at 3.68)\n  (10-11) twin, clean 0.12 J/m² at 0 K:\n    -0.81 eV, counted as 6.4 sites/nm² (in place of one Ti, 0.6 Å from site 2, with like sites only 2.94 Å apart, 8 neighbours at 2.60–2.71 Å and the next at 3.29)\n    -0.41 eV, counted as 6.4 sites/nm² (in place of one Ti, 0.4 Å from site 3, with like sites only 2.87 Å apart, 8 neighbours at 2.57–2.84 Å and the next at 3.06)\n    -0.31 eV, counted as 6.4 sites/nm² (in place of one Ti, 0.4 Å from site 1, with like sites only 2.94 Å apart, 8 neighbours at 2.61–2.80 Å and the next at 3.14)\n  Σ7(0001) twist, clean 0.39 J/m² at 0 K:\n    -0.43 eV, counted as 11.5 sites/nm² (in place of one Ti, 0.2 Å from site 2, with like sites only 2.93 Å apart, 12 neighbours at 2.59–3.28 Å and the next at 3.75)\n    -0.36 eV, counted as 7.7 sites/nm² (in place of one Ti, 0.3 Å from site 3, with like sites only 2.95 Å apart, 11 neighbours at 2.59–3.11 Å and the next at 3.37)\n    -0.36 eV, counted as 3.8 sites/nm² (in place of one Ti, 0.4 Å from site 3, with like sites only 2.95 Å apart, 11 neighbours at 2.67–3.15 Å and the next at 3.43)\nTo the three boundaries together, at 750 K and a quarter of a monolayer, the free energy of segregation is -0.75 eV. It would be -0.56 without the vibrations and thermal expansion, which are the learned potential's, on the structures that it relaxed.\nThe isotherm gives every solute a lone atom's energy, even on neighbouring sites. If only every second one could fill where like sites are marked as close, and no site but those listed, the free energy would be -0.65 eV.", "cells": [{"cell": "clean grain", "k_mesh": [5, 5, 4], "energy_eV": -240419.26746947475, "stress_GPa": [[-0.0823, -0.0, 0.0], [-0.0, -0.0823, 0.0], [0.0, 0.0, -0.0944]], "total_site_moment_bohr_magnetons": 0.0, "start_made_by": "the ideal lattice", "start_angstrom": {"symbols": ["Ti", "Ti", "Ti", "Ti", "Ti", "Ti", "Ti", "Ti", "Ti", "Ti", "Ti", "Ti", "Ti", "Ti", "Ti", "Ti", "Ti", "Ti", "Ti", "Ti", "Ti", "Ti", "Ti", "Ti", "Ti", "Ti", "Ti", "Ti", "Ti", "Ti", "Ti", "Ti", "Ti", "Ti", "Ti", "Ti", "Ti", "Ti", "Ti", "Ti", "Ti", "Ti", "Ti", "Ti", "Ti", "Ti", "Ti", "Ti", "Ti", "Ti", "Ti", "Ti", "Ti", "Ti", "Ti", "Ti", "Ti", "Ti", "Ti", "Ti", "Ti", "Ti", "Ti", "Ti", "Ti", "Ti", "Ti", "Ti", "Ti", "Ti", "Ti", "Ti", "Ti", "Ti", "Ti", "Ti", "Ti", "Ti", "Ti", "Ti", "Ti", "Ti", "Ti", "Ti", "Ti", "Ti", "Ti", "Ti", "Ti", "Ti", "Ti", "Ti", "Ti", "Ti", "Ti", "Ti"], "cell": [[11.7404, 0.0, 0.0], [-5.8702, 10.167485, 0.0], [0.0, 0.0, 13.9107]], "positions": [[0.0, 0.0, 0.0], [0.0, 1.694581, 2.31845], [0.0, 0.0, 4.6369], [0.0, 1.694581, 6.95535], [0.0, 0.0, 9.2738], [0.0, 1.694581, 11.59225], [-1.46755, 2.541871, 0.0], [-1.46755, 4.236452, 2.31845], [-1.46755, 2.541871, 4.6369], [-1.46755, 4.236452, 6.95535], [-1.46755, 2.541871, 9.2738], [-1.46755, 4.236452, 11.59225], [-2.9351, 5.083742, 0.0], [-2.9351, 6.778323, 2.31845], [-2.9351, 5.083742, 4.6369], [-2.9351, 6.778323, 6.95535], [-2.9351, 5.083742, 9.2738], [-2.9351, 6.778323, 11.59225], [-4.40265, 7.625613, 0.0], [-4.40265, 9.320194, 2.31845], [-4.40265, 7.625613, 4.6369], [-4.40265, 9.320194, 6.95535], [-4.40265, 7.625613, 9.2738], [-4.40265, 9.320194, 11.59225], [2.9351, 0.0, 0.0], [2.9351, 1.694581, 2.31845], [2.9351, 0.0, 4.6369], [2.9351, 1.694581, 6.95535], [2.9351, 0.0, 9.2738], [2.9351, 1.694581, 11.59225], [1.46755, 2.541871, 0.0], [1.46755, 4.236452, 2.31845], [1.46755, 2.541871, 4.6369], [1.46755, 4.236452, 6.95535], [1.46755, 2.541871, 9.2738], [1.46755, 4.236452, 11.59225], [0.0, 5.083742, 0.0], [0.0, 6.778323, 2.31845], [0.0, 5.083742, 4.6369], [0.0, 6.778323, 6.95535], [0.0, 5.083742, 9.2738], [0.0, 6.778323, 11.59225], [-1.46755, 7.625613, 0.0], [-1.46755, 9.320194, 2.31845], [-1.46755, 7.625613, 4.6369], [-1.46755, 9.320194, 6.95535], [-1.46755, 7.625613, 9.2738], [-1.46755, 9.320194, 11.59225], [5.8702, 0.0, 0.0], [5.8702, 1.694581, 2.31845], [5.8702, 0.0, 4.6369], [5.8702, 1.694581, 6.95535], [5.8702, 0.0, 9.2738], [5.8702, 1.694581, 11.59225], [4.40265, 2.541871, 0.0], [4.40265, 4.236452, 2.31845], [4.40265, 2.541871, 4.6369], [4.40265, 4.236452, 6.95535], [4.40265, 2.541871, 9.2738], [4.40265, 4.236452, 11.59225], [2.9351, 5.083742, 0.0], [2.9351, 6.778323, 2.31845], [2.9351, 5.083742, 4.6369], [2.9351, 6.778323, 6.95535], [2.9351, 5.083742, 9.2738], [2.9351, 6.778323, 11.59225], [1.46755, 7.625613, 0.0], [1.46755, 9.320194, 2.31845], [1.46755, 7.625613, 4.6369], [1.46755, 9.320194, 6.95535], [1.46755, 7.625613, 9.2738], [1.46755, 9.320194, 11.59225], [8.8053, 0.0, 0.0], [8.8053, 1.694581, 2.31845], [8.8053, 0.0, 4.6369], [8.8053, 1.694581, 6.95535], [8.8053, 0.0, 9.2738], [8.8053, 1.694581, 11.59225], [7.33775, 2.541871, 0.0], [7.33775, 4.236452, 2.31845], [7.33775, 2.541871, 4.6369], [7.33775, 4.236452, 6.95535], [7.33775, 2.541871, 9.2738], [7.33775, 4.236452, 11.59225], [5.8702, 5.083742, 0.0], [5.8702, 6.778323, 2.31845], [5.8702, 5.083742, 4.6369], [5.8702, 6.778323, 6.95535], [5.8702, 5.083742, 9.2738], [5.8702, 6.778323, 11.59225], [4.40265, 7.625613, 0.0], [4.40265, 9.320194, 2.31845], [4.40265, 7.625613, 4.6369], [4.40265, 9.320194, 6.95535], [4.40265, 7.625613, 9.2738], [4.40265, 9.320194, 11.59225]]}, "relaxed_by_dft_angstrom": {"symbols": ["Ti", "Ti", "Ti", "Ti", "Ti", "Ti", "Ti", "Ti", "Ti", "Ti", "Ti", "Ti", "Ti", "Ti", "Ti", "Ti", "Ti", "Ti", "Ti", "Ti", "Ti", "Ti", "Ti", "Ti", "Ti", "Ti", "Ti", "Ti", "Ti", "Ti", "Ti", "Ti", "Ti", "Ti", "Ti", "Ti", "Ti", "Ti", "Ti", "Ti", "Ti", "Ti", "Ti", "Ti", "Ti", "Ti", "Ti", "Ti", "Ti", "Ti", "Ti", "Ti", "Ti", "Ti", "Ti", "Ti", "Ti", "Ti", "Ti", "Ti", "Ti", "Ti", "Ti", "Ti", "Ti", "Ti", "Ti", "Ti", "Ti", "Ti", "Ti", "Ti", "Ti", "Ti", "Ti", "Ti", "Ti", "Ti", "Ti", "Ti", "Ti", "Ti", "Ti", "Ti", "Ti", "Ti", "Ti", "Ti", "Ti", "Ti", "Ti", "Ti", "Ti", "Ti", "Ti", "Ti"], "cell": [[11.7404, 0.0, 0.0], [-5.8702, 10.167485, 0.0], [0.0, 0.0, 13.9107]], "positions": [[-0.0, -0.0, -0.0], [0.0, 1.694581, 2.31845], [-0.0, -0.0, 4.6369], [0.0, 1.694581, 6.95535], [-0.0, -0.0, 9.2738], [0.0, 1.694581, 11.59225], [-1.46755, 2.541871, -0.0], [-1.46755, 4.236452, 2.31845], [-1.46755, 2.541871, 4.6369], [-1.46755, 4.236452, 6.95535], [-1.46755, 2.541871, 9.2738], [-1.46755, 4.236452, 11.59225], [-2.9351, 5.083742, -0.0], [-2.9351, 6.778323, 2.31845], [-2.9351, 5.083742, 4.6369], [-2.9351, 6.778323, 6.95535], [-2.9351, 5.083742, 9.2738], [-2.9351, 6.778323, 11.59225], [-4.40265, 7.625613, -0.0], [-4.40265, 9.320194, 2.31845], [-4.40265, 7.625613, 4.6369], [-4.40265, 9.320194, 6.95535], [-4.40265, 7.625613, 9.2738], [-4.40265, 9.320194, 11.59225], [2.9351, -0.0, -0.0], [2.9351, 1.694581, 2.31845], [2.9351, -0.0, 4.6369], [2.9351, 1.694581, 6.95535], [2.9351, -0.0, 9.2738], [2.9351, 1.694581, 11.59225], [1.46755, 2.541871, -0.0], [1.46755, 4.236452, 2.31845], [1.46755, 2.541871, 4.6369], [1.46755, 4.236452, 6.95535], [1.46755, 2.541871, 9.2738], [1.46755, 4.236452, 11.59225], [-0.0, 5.083742, -0.0], [-0.0, 6.778323, 2.31845], [-0.0, 5.083742, 4.6369], [-0.0, 6.778323, 6.95535], [-0.0, 5.083742, 9.2738], [-0.0, 6.778323, 11.59225], [-1.46755, 7.625613, -0.0], [-1.46755, 9.320194, 2.31845], [-1.46755, 7.625613, 4.6369], [-1.46755, 9.320194, 6.95535], [-1.46755, 7.625613, 9.2738], [-1.46755, 9.320194, 11.59225], [5.8702, -0.0, -0.0], [5.8702, 1.694581, 2.31845], [5.8702, -0.0, 4.6369], [5.8702, 1.694581, 6.95535], [5.8702, -0.0, 9.2738], [5.8702, 1.694581, 11.59225], [4.40265, 2.541871, -0.0], [4.40265, 4.236452, 2.31845], [4.40265, 2.541871, 4.6369], [4.40265, 4.236452, 6.95535], [4.40265, 2.541871, 9.2738], [4.40265, 4.236452, 11.59225], [2.9351, 5.083742, -0.0], [2.9351, 6.778323, 2.31845], [2.9351, 5.083742, 4.6369], [2.9351, 6.778323, 6.95535], [2.9351, 5.083742, 9.2738], [2.9351, 6.778323, 11.59225], [1.46755, 7.625613, -0.0], [1.46755, 9.320194, 2.31845], [1.46755, 7.625613, 4.6369], [1.46755, 9.320194, 6.95535], [1.46755, 7.625613, 9.2738], [1.46755, 9.320194, 11.59225], [8.8053, -0.0, -0.0], [8.8053, 1.694581, 2.31845], [8.8053, -0.0, 4.6369], [8.8053, 1.694581, 6.95535], [8.8053, -0.0, 9.2738], [8.8053, 1.694581, 11.59225], [7.33775, 2.541871, -0.0], [7.33775, 4.236452, 2.31845], [7.33775, 2.541871, 4.6369], [7.33775, 4.236452, 6.95535], [7.33775, 2.541871, 9.2738], [7.33775, 4.236452, 11.59225], [5.8702, 5.083742, -0.0], [5.8702, 6.778323, 2.31845], [5.8702, 5.083742, 4.6369], [5.8702, 6.778323, 6.95535], [5.8702, 5.083742, 9.2738], [5.8702, 6.778323, 11.59225], [4.40265, 7.625613, -0.0], [4.40265, 9.320194, 2.31845], [4.40265, 7.625613, 4.6369], [4.40265, 9.320194, 6.95535], [4.40265, 7.625613, 9.2738], [4.40265, 9.320194, 11.59225]]}}, {"cell": "grain with one Re", "site": "in place of one Ti, 12 neighbours at 2.64–3.14 Å and the next at 3.70", "energy_from_the_grain_eV": 0.0, "k_mesh": [5, 5, 4], "energy_eV": -248795.63576898086, "stress_GPa": [[0.5113, 0.5812, -0.0], [0.5812, -0.1597, -0.0], [-0.0, -0.0, 0.2822]], "total_site_moment_bohr_magnetons": 0.0, "start_made_by": "relaxation in the learned potential PET-MAD", "start_angstrom": {"symbols": ["Re", "Ti", "Ti", "Ti", "Ti", "Ti", "Ti", "Ti", "Ti", "Ti", "Ti", "Ti", "Ti", "Ti", "Ti", "Ti", "Ti", "Ti", "Ti", "Ti", "Ti", "Ti", "Ti", "Ti", "Ti", "Ti", "Ti", "Ti", "Ti", "Ti", "Ti", "Ti", "Ti", "Ti", "Ti", "Ti", "Ti", "Ti", "Ti", "Ti", "Ti", "Ti", "Ti", "Ti", "Ti", "Ti", "Ti", "Ti", "Ti", "Ti", "Ti", "Ti", "Ti", "Ti", "Ti", "Ti", "Ti", "Ti", "Ti", "Ti", "Ti", "Ti", "Ti", "Ti", "Ti", "Ti", "Ti", "Ti", "Ti", "Ti", "Ti", "Ti", "Ti", "Ti", "Ti", "Ti", "Ti", "Ti", "Ti", "Ti", "Ti", "Ti", "Ti", "Ti", "Ti", "Ti", "Ti", "Ti", "Ti", "Ti", "Ti", "Ti", "Ti", "Ti", "Ti", "Ti"], "cell": [[11.7404, 0.0, 0.0], [-5.8702, 10.167485, 0.0], [0.0, 0.0, 13.9107]], "positions": [[0.325496, 0.191275, 0.004882], [-0.129134, 1.6135, 2.220085], [0.005262, 0.006387, 4.629059], [-0.043517, 1.689325, 6.960232], [0.005262, 0.006387, 9.291406], [-0.129134, 1.6135, 11.700379], [-1.516852, 2.694154, 0.004882], [-1.426808, 4.282378, 2.337675], [-1.484775, 2.55808, 4.636893], [-1.472849, 4.252496, 6.960232], [-1.484775, 2.55808, 9.283572], [-1.426808, 4.282378, 11.58279], [-2.906681, 5.103499, 0.004882], [-2.877857, 6.795668, 2.337675], [-2.970041, 5.066919, 4.632762], [-2.926756, 6.770737, 6.960232], [-2.970041, 5.066919, 9.287703], [-2.877857, 6.795668, 11.58279], [-4.298321, 7.511799, 0.004882], [-4.540335, 9.253926, 2.220085], [-4.400126, 7.607616, 4.636893], [-4.431861, 9.29016, 6.960232], [-4.400126, 7.607616, 9.283572], [-4.540335, 9.253926, 11.700379], [2.976196, -0.041301, 0.004882], [2.822621, 1.63299, 2.29048], [2.901823, -0.045128, 4.61939], [2.864822, 1.657355, 6.960232], [2.901823, -0.045128, 9.301075], [2.822621, 1.63299, 11.629985], [1.44943, 2.603136, 0.004882], [1.45407, 4.234779, 2.323865], [1.408929, 2.540641, 4.61939], [1.45358, 4.209822, 6.960232], [1.408929, 2.540641, 9.301075], [1.45407, 4.234779, 11.5966], [0.058115, 5.174032, 0.004882], [0.086931, 6.831862, 2.311171], [-0.003377, 5.113956, 4.645292], [0.027394, 6.797488, 6.960232], [-0.003377, 5.113956, 9.275173], [0.086931, 6.831862, 11.609294], [-1.3632, 7.635822, 0.004882], [-1.478639, 9.314381, 2.323865], [-1.445973, 7.612606, 4.645292], [-1.500497, 9.326435, 6.960232], [-1.445973, 7.612606, 9.275173], [-1.478639, 9.314381, 11.5966], [5.939149, 0.01368, 0.004882], [5.7959, 1.694133, 2.329602], [5.861213, -0.017518, 4.632583], [5.831554, 1.69025, 6.960232], [5.861213, -0.017518, 9.287882], [5.7959, 1.694133, 11.590863], [4.365112, 2.523548, 0.004882], [4.362212, 4.177354, 2.329602], [4.317103, 2.49583, 4.642205], [4.376676, 4.210173, 6.960232], [4.317103, 2.49583, 9.27826], [4.362212, 4.177354, 11.590863], [2.978521, 5.141638, 0.004882], [3.016264, 6.780656, 2.291381], [2.912535, 5.089742, 4.632583], [2.927138, 6.761881, 6.960232], [2.912535, 5.089742, 9.287882], [3.016264, 6.780656, 11.629084], [1.643956, 7.730811, 0.004882], [1.507251, 9.394342, 2.291381], [1.518059, 7.658125, 4.618385], [1.446429, 9.326544, 6.960232], [1.518059, 7.658125, 9.302079], [1.507251, 9.394342, 11.629084], [9.212736, 0.149399, 0.004882], [8.746167, 1.757366, 2.338587], [8.79308, 0.02999, 4.651418], [8.775474, 1.715096, 6.960232], [8.79308, 0.02999, 9.269047], [8.746167, 1.757366, 11.581878], [7.312596, 2.483119, 0.004882], [7.338104, 4.240006, 2.290537], [7.279008, 2.543456, 4.644634], [7.328464, 4.23444, 6.960232], [7.279008, 2.543456, 9.275831], [7.338104, 4.240006, 11.629928], [5.803841, 5.096358, 0.004882], [5.892106, 6.700744, 2.338587], [5.839301, 5.037102, 4.644634], [5.870154, 6.74726, 6.960232], [5.839301, 5.037102, 9.275831], [5.892106, 6.700744, 11.581878], [4.73285, 7.908788, 0.004882], [4.381087, 9.311095, 2.418814], [4.419612, 7.60506, 4.651418], [4.375628, 9.307943, 6.960232], [4.419612, 7.60506, 9.269047], [4.381087, 9.311095, 11.501651]]}, "relaxed_by_dft_angstrom": {"symbols": ["Re", "Ti", "Ti", "Ti", "Ti", "Ti", "Ti", "Ti", "Ti", "Ti", "Ti", "Ti", "Ti", "Ti", "Ti", "Ti", "Ti", "Ti", "Ti", "Ti", "Ti", "Ti", "Ti", "Ti", "Ti", "Ti", "Ti", "Ti", "Ti", "Ti", "Ti", "Ti", "Ti", "Ti", "Ti", "Ti", "Ti", "Ti", "Ti", "Ti", "Ti", "Ti", "Ti", "Ti", "Ti", "Ti", "Ti", "Ti", "Ti", "Ti", "Ti", "Ti", "Ti", "Ti", "Ti", "Ti", "Ti", "Ti", "Ti", "Ti", "Ti", "Ti", "Ti", "Ti", "Ti", "Ti", "Ti", "Ti", "Ti", "Ti", "Ti", "Ti", "Ti", "Ti", "Ti", "Ti", "Ti", "Ti", "Ti", "Ti", "Ti", "Ti", "Ti", "Ti", "Ti", "Ti", "Ti", "Ti", "Ti", "Ti", "Ti", "Ti", "Ti", "Ti", "Ti", "Ti"], "cell": [[11.7404, 0.0, 0.0], [-5.8702, 10.167485, 0.0], [0.0, 0.0, 13.9107]], "positions": [[0.345108, 0.202598, 0.004882], [-0.071842, 1.652015, 2.254454], [0.007249, 0.007534, 4.628267], [-0.014425, 1.708881, 6.960232], [0.007249, 0.007534, 9.292198], [-0.071842, 1.652015, 11.66601], [-1.533389, 2.60705, 0.004882], [-1.458229, 4.257134, 2.333257], [-1.472704, 2.545037, 4.638012], [-1.476082, 4.248819, 6.960232], [-1.472704, 2.545037, 9.282452], [-1.458229, 4.257134, 11.587207], [-2.913602, 5.099504, 0.004882], [-2.915429, 6.781079, 2.333257], [-2.963458, 5.070719, 4.630891], [-2.931556, 6.769775, 6.960232], [-2.963458, 5.070719, 9.289574], [-2.915429, 6.781079, 11.587207], [-4.382024, 7.541031, 0.004882], [-4.478335, 9.284285, 2.254454], [-4.405385, 7.624591, 4.638012], [-4.400379, 9.305576, 6.960232], [-4.405385, 7.624591, 9.282452], [-4.478335, 9.284285, 11.66601], [2.97289, -0.024472, 0.004882], [2.873496, 1.662363, 2.285676], [2.923211, -0.020104, 4.615525], [2.885664, 1.669388, 6.960232], [2.923211, -0.020104, 9.30494], [2.873496, 1.662363, 11.634788], [1.462351, 2.591858, 0.004882], [1.454938, 4.252791, 2.323136], [1.441294, 2.546652, 4.615525], [1.469327, 4.218843, 6.960232], [1.441294, 2.546652, 9.30494], [1.454938, 4.252791, 11.597328], [0.01109, 5.105605, 0.004882], [0.025961, 6.796661, 2.310154], [-0.00405, 5.104141, 4.650768], [0.026051, 6.796713, 6.960232], [-0.00405, 5.104141, 9.269697], [0.025961, 6.796661, 11.610311], [-1.445972, 7.629311, 0.004882], [-1.462606, 9.306127, 2.323136], [-1.45481, 7.616931, 4.650768], [-1.484812, 9.335562, 6.960232], [-1.45481, 7.616931, 9.269697], [-1.462606, 9.306127, 11.597328], [5.910709, 0.017699, 0.004882], [5.821196, 1.695142, 2.336945], [5.880054, -0.011332, 4.632338], [5.851107, 1.689585, 6.960232], [5.880054, -0.011332, 9.288127], [5.821196, 1.695142, 11.583519], [4.398613, 2.54289, 0.004882], [4.375734, 4.198757, 2.336945], [4.349322, 2.514432, 4.646528], [4.385877, 4.227438, 6.960232], [4.349322, 2.514432, 9.273936], [4.375734, 4.198757, 11.583519], [2.967782, 5.114998, 0.004882], [2.981602, 6.795843, 2.282272], [2.927312, 5.102966, 4.632338], [2.928043, 6.777121, 6.960232], [2.927312, 5.102966, 9.288127], [2.981602, 6.795843, 11.638192], [1.53196, 7.66615, 0.004882], [1.503073, 9.35673, 2.282272], [1.491326, 7.64269, 4.615592], [1.46008, 9.319708, 6.960232], [1.491326, 7.64269, 9.304873], [1.503073, 9.35673, 11.638192], [9.062044, 0.078173, 0.004882], [8.744414, 1.726914, 2.353635], [8.798531, 0.012742, 4.647803], [8.794607, 1.706065, 6.960232], [8.798531, 0.012742, 9.272662], [8.744414, 1.726914, 11.56683], [7.319152, 2.499411, 0.004882], [7.328648, 4.234546, 2.288179], [7.30229, 2.553583, 4.648443], [7.333788, 4.237514, 6.960232], [7.30229, 2.553583, 9.272021], [7.328648, 4.234546, 11.632286], [5.821229, 5.09389, 0.004882], [5.864858, 6.714452, 2.353635], [5.859712, 5.052201, 4.648443], [5.871899, 6.768345, 6.960232], [5.859712, 5.052201, 9.272021], [5.864858, 6.714452, 11.56683], [4.595821, 7.813898, 0.004882], [4.424131, 9.335946, 2.372544], [4.4074, 7.618405, 4.647803], [4.397161, 9.320375, 6.960232], [4.4074, 7.618405, 9.272662], [4.424131, 9.335946, 11.547921]]}}, {"cell": "clean Σ13(31-40) tilt boundary", "k_mesh": [4, 3, 2], "energy_eV": -280478.9120762817, "stress_GPa": [[-3.136, -0.0759, -0.1435], [-0.0759, -0.3206, -0.0244], [-0.1435, -0.0244, -0.8672]], "total_site_moment_bohr_magnetons": 0.0, "start_made_by": "relaxation in the learned potential PET-MAD", "start_angstrom": {"symbols": ["Ti", "Ti", "Ti", "Ti", "Ti", "Ti", "Ti", "Ti", "Ti", "Ti", "Ti", "Ti", "Ti", "Ti", "Ti", "Ti", "Ti", "Ti", "Ti", "Ti", "Ti", "Ti", "Ti", "Ti", "Ti", "Ti", "Ti", "Ti", "Ti", "Ti", "Ti", "Ti", "Ti", "Ti", "Ti", "Ti", "Ti", "Ti", "Ti", "Ti", "Ti", "Ti", "Ti", "Ti", "Ti", "Ti", "Ti", "Ti", "Ti", "Ti", "Ti", "Ti", "Ti", "Ti", "Ti", "Ti", "Ti", "Ti", "Ti", "Ti", "Ti", "Ti", "Ti", "Ti", "Ti", "Ti", "Ti", "Ti", "Ti", "Ti", "Ti", "Ti", "Ti", "Ti", "Ti", "Ti", "Ti", "Ti", "Ti", "Ti", "Ti", "Ti", "Ti", "Ti", "Ti", "Ti", "Ti", "Ti", "Ti", "Ti", "Ti", "Ti", "Ti", "Ti", "Ti", "Ti", "Ti", "Ti", "Ti", "Ti", "Ti", "Ti", "Ti", "Ti", "Ti", "Ti", "Ti", "Ti", "Ti", "Ti", "Ti", "Ti"], "cell": [[9.2738, 0.0, 0.0], [0.0, 10.582654, 0.0], [2.086605, -4.938572, 19.524311]], "positions": [[8.28454, 0.054344, 15.128377], [10.50137, 6.194177, 14.885966], [7.538523, 2.852863, 15.818952], [10.363365, -1.494287, 15.483573], [8.005874, 5.680644, 16.382661], [10.213457, 1.228113, 16.4364], [7.984972, -2.030272, 17.153544], [10.044853, 4.093215, 16.814181], [7.900077, 0.761094, 18.014877], [10.309619, -3.689929, 17.655989], [7.80404, 3.67524, 18.53224], [10.24223, -0.876169, 18.376243], [7.956606, -4.107916, 19.294708], [10.191912, 2.090138, 19.084585], [1.199149, 3.616692, 0.462917], [3.434455, 9.814746, 0.252795], [1.148831, 6.582999, 1.17126], [3.587021, 2.03159, 1.015263], [1.081442, 9.396759, 1.891513], [3.490984, 4.945736, 1.532626], [1.346208, 1.613615, 2.733321], [3.40609, 7.737102, 2.393959], [1.177604, 4.478717, 3.111103], [3.385187, 0.026186, 3.164842], [1.027696, 7.201117, 4.06393], [3.852539, 2.853967, 3.72855], [0.889691, -0.487348, 4.661536], [3.106521, 5.652486, 4.419126], [9.22433, 2.667513, 14.161333], [3.19349, -2.632634, 14.402546], [8.777668, 5.357126, 13.477312], [1.925109, 0.89383, 13.749151], [9.54044, -2.452385, 12.815077], [2.073404, 3.833525, 13.125368], [9.078475, 0.382243, 12.218897], [2.203842, 6.518549, 12.106542], [9.113709, 3.333952, 11.418415], [2.378839, -1.214925, 11.834881], [9.151986, 6.068601, 10.530876], [2.144233, 1.670867, 11.042547], [9.231581, -1.655996, 10.125378], [2.240914, 4.457767, 10.149531], [9.150147, 1.249063, 9.397972], [2.15948, 7.362826, 9.422124], [9.246828, 4.035963, 8.504955], [2.239075, -0.361771, 9.016626], [9.012222, 6.921755, 7.712621], [2.277352, 2.372878, 8.129088], [9.187219, -0.811719, 7.44096], [2.312587, 5.324586, 7.328606], [9.317657, 1.873305, 6.422135], [1.850622, 8.159215, 6.732426], [9.465952, 4.813, 5.798351], [2.613393, 0.349703, 6.07019], [8.197571, 8.339464, 5.144956], [2.166732, 3.039317, 5.38617], [3.64764, 0.054344, 15.128377], [5.86447, 6.194177, 14.885966], [2.901623, 2.852863, 15.818952], [5.726465, -1.494287, 15.483573], [3.368974, 5.680644, 16.382661], [5.576557, 1.228113, 16.4364], [3.348072, -2.030272, 17.153544], [5.407953, 4.093215, 16.814181], [3.263177, 0.761094, 18.014877], [5.672719, -3.689929, 17.655989], [3.16714, 3.67524, 18.53224], [5.60533, -0.876169, 18.376243], [3.319706, -4.107916, 19.294708], [5.555012, 2.090138, 19.084585], [5.836049, 3.616692, 0.462917], [8.071355, 9.814746, 0.252795], [5.785731, 6.582999, 1.17126], [8.223921, 2.03159, 1.015263], [5.718342, 9.396759, 1.891513], [8.127884, 4.945736, 1.532626], [5.983108, 1.613615, 2.733321], [8.04299, 7.737102, 2.393959], [5.814504, 4.478717, 3.111103], [8.022087, 0.026186, 3.164842], [5.664596, 7.201117, 4.06393], [8.489439, 2.853967, 3.72855], [5.526591, -0.487348, 4.661536], [7.743421, 5.652486, 4.419126], [4.58743, 2.667513, 14.161333], [7.83039, -2.632634, 14.402546], [4.140768, 5.357126, 13.477312], [6.562009, 0.89383, 13.749151], [4.90354, -2.452385, 12.815077], [6.710304, 3.833525, 13.125368], [4.441575, 0.382243, 12.218897], [6.840742, 6.518549, 12.106542], [4.476809, 3.333952, 11.418415], [7.015739, -1.214925, 11.834881], [4.515086, 6.068601, 10.530876], [6.781133, 1.670867, 11.042547], [4.594681, -1.655996, 10.125378], [6.877814, 4.457767, 10.149531], [4.513247, 1.249063, 9.397972], [6.79638, 7.362826, 9.422124], [4.609928, 4.035963, 8.504955], [6.875975, -0.361771, 9.016626], [4.375322, 6.921755, 7.712621], [6.914252, 2.372878, 8.129088], [4.550319, -0.811719, 7.44096], [6.949487, 5.324586, 7.328606], [4.680757, 1.873305, 6.422135], [6.487522, 8.159215, 6.732426], [4.829052, 4.813, 5.798351], [7.250293, 0.349703, 6.07019], [3.560671, 8.339464, 5.144956], [6.803632, 3.039317, 5.38617]]}, "relaxed_by_dft_angstrom": {"symbols": ["Ti", "Ti", "Ti", "Ti", "Ti", "Ti", "Ti", "Ti", "Ti", "Ti", "Ti", "Ti", "Ti", "Ti", "Ti", "Ti", "Ti", "Ti", "Ti", "Ti", "Ti", "Ti", "Ti", "Ti", "Ti", "Ti", "Ti", "Ti", "Ti", "Ti", "Ti", "Ti", "Ti", "Ti", "Ti", "Ti", "Ti", "Ti", "Ti", "Ti", "Ti", "Ti", "Ti", "Ti", "Ti", "Ti", "Ti", "Ti", "Ti", "Ti", "Ti", "Ti", "Ti", "Ti", "Ti", "Ti", "Ti", "Ti", "Ti", "Ti", "Ti", "Ti", "Ti", "Ti", "Ti", "Ti", "Ti", "Ti", "Ti", "Ti", "Ti", "Ti", "Ti", "Ti", "Ti", "Ti", "Ti", "Ti", "Ti", "Ti", "Ti", "Ti", "Ti", "Ti", "Ti", "Ti", "Ti", "Ti", "Ti", "Ti", "Ti", "Ti", "Ti", "Ti", "Ti", "Ti", "Ti", "Ti", "Ti", "Ti", "Ti", "Ti", "Ti", "Ti", "Ti", "Ti", "Ti", "Ti", "Ti", "Ti", "Ti", "Ti"], "cell": [[9.2738, 0.0, 0.0], [0.0, 10.582654, 0.0], [2.086605, -4.938572, 19.524311]], "positions": [[8.266245, -0.003844, 15.125327], [10.488684, 6.119645, 14.911225], [7.601742, 2.863128, 15.837667], [10.343627, -1.551484, 15.533203], [7.991599, 5.681297, 16.443662], [10.244124, 1.194685, 16.413109], [7.950306, -2.040427, 17.19225], [10.093816, 4.073308, 16.882448], [7.910004, 0.767075, 17.980974], [10.285554, -3.683872, 17.661337], [7.833141, 3.657098, 18.557568], [10.222191, -0.878294, 18.394464], [7.947344, -4.088056, 19.29952], [10.214422, 2.043683, 19.083473], [1.176639, 3.663147, 0.464029], [3.443718, 9.794886, 0.247982], [1.16887, 6.585124, 1.153038], [3.55792, 2.049732, 0.989935], [1.105507, 9.390702, 1.886165], [3.481057, 4.939755, 1.566528], [1.297245, 1.633522, 2.665054], [3.440755, 7.747257, 2.355253], [1.146937, 4.512145, 3.134393], [3.399462, 0.025533, 3.103841], [1.047434, 7.258314, 4.0143], [3.789319, 2.843702, 3.709835], [0.902377, -0.412815, 4.636277], [3.124816, 5.710673, 4.422176], [9.23041, 2.62554, 14.116963], [3.206888, -2.692462, 14.452464], [8.82481, 5.311663, 13.444288], [1.936064, 0.812288, 13.72427], [9.512648, -2.419723, 12.813399], [2.11737, 3.764682, 13.100728], [9.10428, 0.410212, 12.159538], [2.169004, 6.491472, 12.125931], [9.143169, 3.333716, 11.389454], [2.366476, -1.235673, 11.780823], [9.128286, 6.096689, 10.534258], [2.159727, 1.670412, 11.020416], [9.245279, -1.649528, 10.119512], [2.241889, 4.450624, 10.15898], [9.149172, 1.256206, 9.388523], [2.145783, 7.356358, 9.427991], [9.231334, 4.036418, 8.527087], [2.262776, -0.389859, 9.013244], [9.024585, 6.942502, 7.76668], [2.247892, 2.373114, 8.158049], [9.222057, -0.784643, 7.421572], [2.286781, 5.296618, 7.387965], [9.273691, 1.942148, 6.446775], [1.878413, 8.126553, 6.734103], [9.454997, 4.894541, 5.823233], [2.566251, 0.395167, 6.103214], [8.184173, 8.399292, 5.095038], [2.160651, 3.08129, 5.43054], [3.629345, -0.003844, 15.125327], [5.851784, 6.119645, 14.911225], [2.964842, 2.863128, 15.837667], [5.706727, -1.551484, 15.533203], [3.354699, 5.681297, 16.443662], [5.607224, 1.194685, 16.413109], [3.313406, -2.040427, 17.19225], [5.456916, 4.073308, 16.882448], [3.273104, 0.767075, 17.980974], [5.648654, -3.683872, 17.661337], [3.196241, 3.657098, 18.557568], [5.585291, -0.878294, 18.394464], [3.310444, -4.088056, 19.29952], [5.577522, 2.043683, 19.083473], [5.813539, 3.663147, 0.464029], [8.080618, 9.794886, 0.247982], [5.80577, 6.585124, 1.153038], [8.19482, 2.049732, 0.989935], [5.742407, 9.390702, 1.886165], [8.117957, 4.939755, 1.566528], [5.934145, 1.633522, 2.665054], [8.077655, 7.747257, 2.355253], [5.783837, 4.512145, 3.134393], [8.036362, 0.025533, 3.103841], [5.684334, 7.258314, 4.0143], [8.426219, 2.843702, 3.709835], [5.539277, -0.412815, 4.636277], [7.761716, 5.710673, 4.422176], [4.59351, 2.62554, 14.116963], [7.843788, -2.692462, 14.452464], [4.18791, 5.311663, 13.444288], [6.572964, 0.812288, 13.72427], [4.875748, -2.419723, 12.813399], [6.75427, 3.764682, 13.100728], [4.46738, 0.410212, 12.159538], [6.805904, 6.491472, 12.125931], [4.506269, 3.333716, 11.389454], [7.003376, -1.235673, 11.780823], [4.491386, 6.096689, 10.534258], [6.796627, 1.670412, 11.020416], [4.608379, -1.649528, 10.119512], [6.878789, 4.450624, 10.15898], [4.512272, 1.256206, 9.388523], [6.782683, 7.356358, 9.427991], [4.594434, 4.036418, 8.527087], [6.899676, -0.389859, 9.013244], [4.387685, 6.942502, 7.76668], [6.884792, 2.373114, 8.158049], [4.585157, -0.784643, 7.421572], [6.923681, 5.296618, 7.387965], [4.636791, 1.942148, 6.446775], [6.515313, 8.126553, 6.734103], [4.818097, 4.894541, 5.823233], [7.203151, 0.395167, 6.103214], [3.547273, 8.399292, 5.095038], [6.797551, 3.08129, 5.43054]]}}, {"cell": "Σ13(31-40) tilt boundary with one Re", "site": "in place of one Ti, 0.2 Å from site 1, 6 neighbours at 2.36–2.81 Å and the next at 3.06", "energy_from_the_grain_eV": -0.744, "k_mesh": [4, 3, 2], "energy_eV": -288856.025219362, "stress_GPa": [[-3.0227, -0.0593, -0.2226], [-0.0593, -0.0723, -0.1411], [-0.2226, -0.1411, -0.624]], "total_site_moment_bohr_magnetons": 0.0, "start_made_by": "relaxation in the learned potential PET-MAD", "start_angstrom": {"symbols": ["Ti", "Ti", "Ti", "Ti", "Ti", "Ti", "Ti", "Ti", "Ti", "Ti", "Ti", "Ti", "Ti", "Ti", "Ti", "Ti", "Ti", "Ti", "Ti", "Ti", "Ti", "Ti", "Ti", "Ti", "Ti", "Ti", "Ti", "Ti", "Ti", "Ti", "Ti", "Ti", "Ti", "Ti", "Ti", "Ti", "Ti", "Ti", "Ti", "Ti", "Ti", "Ti", "Ti", "Ti", "Ti", "Ti", "Ti", "Ti", "Ti", "Ti", "Ti", "Ti", "Ti", "Ti", "Ti", "Ti", "Ti", "Ti", "Ti", "Ti", "Ti", "Ti", "Ti", "Ti", "Ti", "Ti", "Ti", "Ti", "Ti", "Ti", "Ti", "Ti", "Ti", "Ti", "Ti", "Ti", "Ti", "Ti", "Ti", "Ti", "Ti", "Ti", "Ti", "Ti", "Ti", "Ti", "Ti", "Ti", "Re", "Ti", "Ti", "Ti", "Ti", "Ti", "Ti", "Ti", "Ti", "Ti", "Ti", "Ti", "Ti", "Ti", "Ti", "Ti", "Ti", "Ti", "Ti", "Ti", "Ti", "Ti", "Ti", "Ti"], "cell": [[9.2738, 0.0, 0.0], [0.0, 10.582654, 0.0], [2.086605, -4.938572, 19.524311]], "positions": [[8.27275, 0.035512, 15.154105], [10.484776, 6.137617, 14.901475], [7.605585, 2.886964, 15.841468], [10.340367, -1.516201, 15.537495], [8.003208, 5.70257, 16.450296], [10.246771, 1.229224, 16.424338], [7.954284, -2.03589, 17.188086], [10.104442, 4.104023, 16.893607], [7.914128, 0.778789, 17.98977], [10.303449, -3.658037, 17.649714], [7.838367, 3.661436, 18.566854], [10.225838, -0.866633, 18.394839], [7.958303, -4.08264, 19.29799], [10.221439, 2.055856, 19.092892], [1.178979, 3.668792, 0.453007], [3.451309, 9.801615, 0.260553], [1.172761, 6.584622, 1.155498], [3.558869, 2.052324, 0.996813], [1.110672, 9.391439, 1.887245], [3.483639, 4.940185, 1.566575], [1.299347, 1.626241, 2.666072], [3.44342, 7.746533, 2.362028], [1.151488, 4.500277, 3.132126], [3.402775, 0.021198, 3.117879], [1.051447, 7.248995, 4.015714], [3.801319, 2.833202, 3.721862], [0.904462, -0.421246, 4.644575], [3.132808, 5.699405, 4.42258], [9.239722, 2.66375, 14.125609], [3.21948, -2.682622, 14.414687], [8.808686, 5.34354, 13.454693], [1.937537, 0.868571, 13.727097], [9.523191, -2.40572, 12.826211], [2.122686, 3.823112, 13.093588], [9.109871, 0.42382, 12.183517], [2.191409, 6.560258, 12.08902], [9.14152, 3.34021, 11.396083], [2.332989, -1.179017, 11.801352], [9.113027, 6.094855, 10.566198], [2.153188, 1.697728, 11.029059], [9.245606, -1.654648, 10.135084], [2.231551, 4.475485, 10.164853], [9.145627, 1.229118, 9.409167], [2.11567, 7.337471, 9.401493], [9.221049, 4.032542, 8.548572], [2.26886, -0.405145, 9.037575], [9.023624, 6.919289, 7.753982], [2.241198, 2.362117, 8.172187], [9.221823, -0.806064, 7.443324], [2.290445, 5.270866, 7.381575], [9.272241, 1.928522, 6.460434], [1.876488, 8.111162, 6.728188], [9.459365, 4.871682, 5.825579], [2.566766, 0.37813, 6.124154], [8.185033, 8.393803, 5.095484], [2.162827, 3.05904, 5.43092], [3.635704, 0.010727, 15.106084], [5.868243, 6.1144, 14.928443], [2.969355, 2.889697, 15.827585], [5.700263, -1.554798, 15.514038], [3.372598, 5.709505, 16.415239], [5.61255, 1.204845, 16.415482], [3.322476, -2.024138, 17.177531], [5.461435, 4.085698, 16.893893], [3.27777, 0.78154, 17.971382], [5.658156, -3.679054, 17.669869], [3.2001, 3.669622, 18.554965], [5.591034, -0.87301, 18.390577], [3.31714, -4.08179, 19.290186], [5.580467, 2.049811, 19.088666], [5.815247, 3.66323, 0.460915], [8.087924, 9.805494, 0.254602], [5.808129, 6.58346, 1.161085], [8.199333, 2.056202, 0.997007], [5.750103, 9.388548, 1.894271], [8.120135, 4.943, 1.568809], [5.935904, 1.624639, 2.667564], [8.082287, 7.74551, 2.361784], [5.78779, 4.499859, 3.135894], [8.040251, 0.025716, 3.116455], [5.687217, 7.248648, 4.015905], [8.435134, 2.836237, 3.718766], [5.540957, -0.42307, 4.649021], [7.768874, 5.700628, 4.425379], [4.594473, 2.641604, 14.115753], [7.842072, -2.646015, 14.428669], [4.235223, 5.338853, 13.430313], [6.564933, 0.805703, 13.739631], [4.991186, -2.213789, 12.882982], [6.755854, 3.785122, 13.099205], [4.47294, 0.403954, 12.157635], [6.720628, 6.540054, 12.148945], [4.500718, 3.327826, 11.398917], [6.961834, -1.228381, 11.785456], [4.486062, 6.087368, 10.516747], [6.799516, 1.675501, 11.03449], [4.586147, -1.755169, 10.199227], [6.867295, 4.452262, 10.173733], [4.509839, 1.221724, 9.414429], [6.794552, 7.325534, 9.383304], [4.589774, 4.012802, 8.545857], [6.884595, -0.416889, 9.038742], [4.384137, 6.923602, 7.774434], [6.882506, 2.351959, 8.174929], [4.583207, -0.822952, 7.456636], [6.922318, 5.269502, 7.379184], [4.63586, 1.915952, 6.47164], [6.513143, 8.1076, 6.727345], [4.817811, 4.872931, 5.825576], [7.20391, 0.380311, 6.120636], [3.5506, 8.390536, 5.103446], [6.792315, 3.057782, 5.432831]]}, "relaxed_by_dft_angstrom": {"symbols": ["Ti", "Ti", "Ti", "Ti", "Ti", "Ti", "Ti", "Ti", "Ti", "Ti", "Ti", "Ti", "Ti", "Ti", "Ti", "Ti", "Ti", "Ti", "Ti", "Ti", "Ti", "Ti", "Ti", "Ti", "Ti", "Ti", "Ti", "Ti", "Ti", "Ti", "Ti", "Ti", "Ti", "Ti", "Ti", "Ti", "Ti", "Ti", "Ti", "Ti", "Ti", "Ti", "Ti", "Ti", "Ti", "Ti", "Ti", "Ti", "Ti", "Ti", "Ti", "Ti", "Ti", "Ti", "Ti", "Ti", "Ti", "Ti", "Ti", "Ti", "Ti", "Ti", "Ti", "Ti", "Ti", "Ti", "Ti", "Ti", "Ti", "Ti", "Ti", "Ti", "Ti", "Ti", "Ti", "Ti", "Ti", "Ti", "Ti", "Ti", "Ti", "Ti", "Ti", "Ti", "Ti", "Ti", "Ti", "Ti", "Re", "Ti", "Ti", "Ti", "Ti", "Ti", "Ti", "Ti", "Ti", "Ti", "Ti", "Ti", "Ti", "Ti", "Ti", "Ti", "Ti", "Ti", "Ti", "Ti", "Ti", "Ti", "Ti", "Ti"], "cell": [[9.2738, 0.0, 0.0], [0.0, 10.582654, 0.0], [2.086605, -4.938572, 19.524311]], "positions": [[8.267208, 0.022224, 15.151984], [10.476742, 6.145995, 14.905959], [7.611685, 2.871361, 15.847579], [10.349891, -1.530463, 15.530571], [8.003326, 5.686394, 16.446036], [10.235271, 1.221101, 16.422252], [7.965356, -2.0411, 17.179355], [10.107985, 4.091212, 16.891709], [7.915955, 0.772883, 17.995542], [10.305983, -3.669437, 17.656753], [7.841687, 3.662303, 18.562152], [10.236745, -0.874405, 18.384767], [7.961029, -4.084622, 19.300094], [10.226599, 2.053894, 19.088678], [1.186158, 3.666456, 0.44951], [3.454684, 9.795915, 0.259666], [1.178102, 6.588647, 1.150305], [3.561507, 2.05377, 0.988884], [1.112255, 9.392505, 1.890197], [3.492434, 4.93864, 1.561558], [1.29955, 1.631096, 2.66048], [3.443816, 7.745644, 2.360324], [1.15572, 4.505249, 3.125354], [3.403569, 0.02549, 3.114548], [1.042846, 7.249279, 4.01494], [3.797374, 2.838527, 3.720496], [0.903779, -0.41453, 4.646648], [3.119484, 5.702063, 4.428754], [9.247953, 2.657038, 14.128277], [3.208942, -2.680052, 14.361803], [8.825173, 5.334564, 13.445386], [1.94849, 0.855418, 13.726249], [9.532852, -2.407276, 12.824822], [2.117353, 3.834134, 13.10453], [9.104826, 0.409764, 12.184141], [2.164604, 6.542118, 12.084573], [9.133754, 3.336878, 11.405279], [2.359394, -1.21998, 11.787452], [9.115209, 6.085241, 10.529949], [2.138359, 1.691282, 11.046299], [9.244966, -1.664824, 10.142608], [2.229562, 4.459353, 10.1648], [9.138277, 1.239103, 9.41354], [2.120683, 7.343697, 9.393181], [9.21662, 4.024544, 8.545318], [2.26063, -0.391398, 9.036758], [9.016021, 6.928661, 7.735908], [2.245858, 2.36658, 8.179515], [9.212163, -0.800742, 7.448671], [2.280916, 5.269667, 7.386453], [9.270161, 1.935666, 6.465329], [1.87019, 8.114531, 6.72268], [9.455268, 4.873909, 5.816413], [2.562585, 0.38233, 6.125092], [8.177341, 8.40615, 5.09316], [2.158452, 3.063907, 5.431774], [3.6031, -0.000129, 15.142161], [5.86423, 6.136487, 14.9321], [2.968303, 2.882333, 15.83885], [5.713133, -1.540687, 15.471585], [3.368523, 5.701507, 16.412069], [5.611175, 1.197411, 16.40657], [3.344046, -2.044799, 17.169498], [5.470211, 4.082719, 16.880464], [3.275426, 0.775771, 17.974461], [5.672677, -3.692489, 17.659898], [3.207, 3.671987, 18.553255], [5.59795, -0.872523, 18.381777], [3.321469, -4.084693, 19.288842], [5.58432, 2.046486, 19.081487], [5.820922, 3.661617, 0.455131], [8.088904, 9.801514, 0.257606], [5.811278, 6.590815, 1.157711], [8.203232, 2.059337, 0.995723], [5.750577, 9.388719, 1.898888], [8.127119, 4.943988, 1.560053], [5.934447, 1.631597, 2.662116], [8.08355, 7.745927, 2.359476], [5.792951, 4.505558, 3.133173], [8.040019, 0.030593, 3.113281], [5.67973, 7.249305, 4.017454], [8.430863, 2.840926, 3.717901], [5.538583, -0.413934, 4.652389], [7.75548, 5.704854, 4.432567], [4.587958, 2.643339, 14.126913], [7.839393, -2.658277, 14.430892], [4.24498, 5.34739, 13.432353], [6.576573, 0.8123, 13.723537], [5.016643, -2.243916, 12.905077], [6.750169, 3.790417, 13.122545], [4.455594, 0.382298, 12.205387], [6.800265, 6.571516, 12.128288], [4.48909, 3.334431, 11.421084], [6.984487, -1.226803, 11.790233], [4.476014, 6.123608, 10.55675], [6.776676, 1.683501, 11.051774], [4.588893, -1.737213, 10.177603], [6.853631, 4.450207, 10.185327], [4.506037, 1.234068, 9.432884], [6.788865, 7.327113, 9.401644], [4.587098, 4.025079, 8.547323], [6.87503, -0.404815, 9.037072], [4.382881, 6.919221, 7.764125], [6.876106, 2.361115, 8.181368], [4.572813, -0.809542, 7.456964], [6.920725, 5.26859, 7.388092], [4.633094, 1.921629, 6.477095], [6.506944, 8.115286, 6.730108], [4.811343, 4.87119, 5.82881], [7.200495, 0.385371, 6.125116], [3.545403, 8.399089, 5.101844], [6.788746, 3.061723, 5.435483]]}}, {"cell": "Σ13(31-40) tilt boundary with one Re", "site": "in place of one Ti, 0.2 Å from site 10, 12 neighbours at 2.50–3.39 Å and the next at 3.75", "energy_from_the_grain_eV": -0.59, "k_mesh": [4, 3, 2], "energy_eV": -288855.87177596457, "stress_GPa": [[-2.8431, -0.0211, -0.1424], [-0.0211, -0.2018, 0.3922], [-0.1424, 0.3922, -0.6284]], "total_site_moment_bohr_magnetons": 0.0, "start_made_by": "relaxation in the learned potential PET-MAD", "start_angstrom": {"symbols": ["Ti", "Ti", "Ti", "Ti", "Ti", "Ti", "Ti", "Ti", "Ti", "Ti", "Ti", "Ti", "Ti", "Ti", "Ti", "Ti", "Ti", "Ti", "Ti", "Ti", "Ti", "Ti", "Re", "Ti", "Ti", "Ti", "Ti", "Ti", "Ti", "Ti", "Ti", "Ti", "Ti", "Ti", "Ti", "Ti", "Ti", "Ti", "Ti", "Ti", "Ti", "Ti", "Ti", "Ti", "Ti", "Ti", "Ti", "Ti", "Ti", "Ti", "Ti", "Ti", "Ti", "Ti", "Ti", "Ti", "Ti", "Ti", "Ti", "Ti", "Ti", "Ti", "Ti", "Ti", "Ti", "Ti", "Ti", "Ti", "Ti", "Ti", "Ti", "Ti", "Ti", "Ti", "Ti", "Ti", "Ti", "Ti", "Ti", "Ti", "Ti", "Ti", "Ti", "Ti", "Ti", "Ti", "Ti", "Ti", "Ti", "Ti", "Ti", "Ti", "Ti", "Ti", "Ti", "Ti", "Ti", "Ti", "Ti", "Ti", "Ti", "Ti", "Ti", "Ti", "Ti", "Ti", "Ti", "Ti", "Ti", "Ti", "Ti", "Ti"], "cell": [[9.2738, 0.0, 0.0], [0.0, 10.582654, 0.0], [2.086605, -4.938572, 19.524311]], "positions": [[8.276297, 0.00515, 15.125178], [10.494293, 6.115376, 14.913563], [7.603367, 2.878045, 15.840881], [10.343367, -1.546637, 15.560924], [7.991355, 5.701809, 16.460592], [10.25257, 1.197388, 16.422904], [7.949546, -2.017057, 17.225304], [10.090927, 4.079206, 16.897042], [7.908107, 0.791478, 17.967321], [10.291105, -3.659095, 17.667719], [7.832897, 3.666541, 18.582185], [10.21921, -0.843249, 18.439801], [7.951046, -4.062781, 19.290582], [10.208186, 2.04988, 19.09423], [1.179938, 3.681308, 0.512308], [3.445133, 9.823705, 0.248691], [1.163043, 6.606442, 1.155345], [3.574568, 2.062831, 0.989457], [1.113228, 9.383745, 1.90997], [3.430853, 4.972603, 1.657765], [1.315118, 1.679826, 2.660475], [3.47362, 7.80939, 2.336429], [1.15933, 4.410388, 3.132534], [3.41509, 0.061594, 3.106118], [1.024776, 7.149125, 3.899743], [3.817787, 2.84348, 3.727881], [0.910802, -0.426557, 4.631516], [3.10941, 5.686613, 4.42204], [9.231948, 2.627966, 14.11967], [3.20916, -2.692531, 14.476717], [8.820816, 5.314958, 13.452506], [1.932841, 0.806406, 13.733711], [9.515184, -2.418737, 12.827212], [2.117432, 3.760064, 13.09517], [9.104826, 0.406898, 12.163917], [2.176213, 6.493922, 12.125975], [9.143197, 3.329785, 11.388556], [2.366254, -1.238816, 11.782738], [9.134457, 6.091056, 10.527991], [2.161193, 1.660861, 11.026126], [9.245189, -1.658947, 10.128841], [2.24257, 4.442264, 10.158923], [9.15254, 1.245663, 9.389842], [2.147618, 7.356126, 9.410018], [9.229393, 4.019118, 8.516482], [2.265976, -0.406842, 9.009823], [9.030743, 6.917578, 7.748287], [2.250956, 2.363214, 8.161444], [9.229965, -0.813926, 7.419828], [2.292637, 5.264004, 7.404633], [9.264171, 1.930866, 6.477906], [1.859653, 8.082547, 6.676699], [9.522905, 4.896477, 5.76769], [2.557996, 0.381338, 6.105777], [8.216865, 8.391705, 5.081944], [2.130358, 3.059728, 5.409465], [3.636642, 0.006365, 15.129207], [5.851787, 6.121339, 14.913639], [2.966849, 2.877668, 15.839968], [5.708803, -1.539124, 15.561791], [3.352562, 5.695903, 16.471561], [5.600414, 1.207115, 16.426317], [3.311252, -2.01038, 17.23017], [5.458278, 4.084208, 16.896909], [3.271098, 0.783808, 17.993371], [5.644623, -3.657006, 17.666993], [3.200639, 3.654924, 18.576769], [5.58168, -0.844356, 18.436046], [3.314935, -4.060541, 19.334005], [5.580554, 2.042783, 19.100529], [5.80786, 3.718303, 0.500449], [8.091779, 9.821613, 0.239159], [5.805585, 6.572264, 1.162705], [8.174895, 2.059821, 0.979264], [5.752345, 9.440473, 1.870909], [8.153799, 4.980961, 1.656258], [5.946748, 1.649598, 2.683498], [8.050085, 7.813625, 2.340153], [5.78035, 4.526553, 3.156879], [8.054058, 0.056165, 3.102521], [5.67685, 7.273594, 4.024918], [8.466894, 2.899606, 3.725949], [5.545045, -0.413322, 4.623653], [7.744998, 5.730616, 4.439644], [4.595463, 2.629847, 14.119483], [7.842346, -2.688552, 14.468367], [4.180599, 5.316212, 13.456271], [6.57164, 0.812117, 13.734325], [4.877194, -2.417144, 12.829503], [6.753846, 3.764505, 13.099367], [4.467436, 0.409732, 12.166799], [6.811939, 6.495598, 12.12331], [4.509343, 3.334338, 11.385972], [7.000785, -1.236208, 11.786505], [4.492707, 6.093487, 10.52447], [6.797544, 1.66227, 11.025127], [4.612768, -1.658837, 10.124238], [6.88557, 4.449186, 10.160713], [4.510876, 1.238839, 9.39463], [6.787064, 7.345092, 9.415041], [4.601305, 4.028715, 8.533765], [6.903722, -0.398928, 9.009554], [4.379868, 6.944723, 7.744821], [6.87264, 2.356169, 8.169107], [4.590189, -0.800212, 7.4163], [6.929703, 5.287228, 7.384948], [4.63306, 1.9241, 6.448839], [6.526656, 8.118536, 6.72306], [4.817519, 4.878188, 5.830346], [7.208343, 0.387129, 6.099089], [3.517593, 8.41476, 5.060995], [6.801366, 3.087752, 5.452667]]}, "relaxed_by_dft_angstrom": {"symbols": ["Ti", "Ti", "Ti", "Ti", "Ti", "Ti", "Ti", "Ti", "Ti", "Ti", "Ti", "Ti", "Ti", "Ti", "Ti", "Ti", "Ti", "Ti", "Ti", "Ti", "Ti", "Ti", "Re", "Ti", "Ti", "Ti", "Ti", "Ti", "Ti", "Ti", "Ti", "Ti", "Ti", "Ti", "Ti", "Ti", "Ti", "Ti", "Ti", "Ti", "Ti", "Ti", "Ti", "Ti", "Ti", "Ti", "Ti", "Ti", "Ti", "Ti", "Ti", "Ti", "Ti", "Ti", "Ti", "Ti", "Ti", "Ti", "Ti", "Ti", "Ti", "Ti", "Ti", "Ti", "Ti", "Ti", "Ti", "Ti", "Ti", "Ti", "Ti", "Ti", "Ti", "Ti", "Ti", "Ti", "Ti", "Ti", "Ti", "Ti", "Ti", "Ti", "Ti", "Ti", "Ti", "Ti", "Ti", "Ti", "Ti", "Ti", "Ti", "Ti", "Ti", "Ti", "Ti", "Ti", "Ti", "Ti", "Ti", "Ti", "Ti", "Ti", "Ti", "Ti", "Ti", "Ti", "Ti", "Ti", "Ti", "Ti", "Ti", "Ti"], "cell": [[9.2738, 0.0, 0.0], [0.0, 10.582654, 0.0], [2.086605, -4.938572, 19.524311]], "positions": [[8.280774, 0.01591, 15.117929], [10.498269, 6.129658, 14.908104], [7.607347, 2.896948, 15.840202], [10.341979, -1.533558, 15.560027], [7.988589, 5.735814, 16.472495], [10.253366, 1.215404, 16.423365], [7.946773, -1.989925, 17.222865], [10.089148, 4.10638, 16.885529], [7.907198, 0.81395, 17.955911], [10.294124, -3.626852, 17.679781], [7.837097, 3.709593, 18.575376], [10.216886, -0.817492, 18.438036], [7.949794, -4.024873, 19.309379], [10.198802, 2.097379, 19.08281], [1.183897, 3.695972, 0.486265], [3.436836, 9.852922, 0.249812], [1.157574, 6.682403, 1.115363], [3.569516, 2.109266, 1.029007], [1.106082, 9.417768, 1.900546], [3.391431, 5.026288, 1.685968], [1.320411, 1.671369, 2.697787], [3.476452, 7.840981, 2.344917], [1.144143, 4.31748, 3.103777], [3.419557, 0.063509, 3.111947], [1.014953, 7.043374, 3.812199], [3.832738, 2.83074, 3.754835], [0.932317, -0.48352, 4.60856], [3.070272, 5.623293, 4.444275], [9.231521, 2.627494, 14.113495], [3.210672, -2.688618, 14.472951], [8.81969, 5.311028, 13.453453], [1.934486, 0.815309, 13.734616], [9.521757, -2.423944, 12.835125], [2.117678, 3.768337, 13.089482], [9.108114, 0.402447, 12.165278], [2.176472, 6.493608, 12.114278], [9.152009, 3.316827, 11.381611], [2.369649, -1.24444, 11.793899], [9.139419, 6.071819, 10.516376], [2.16418, 1.650075, 11.029791], [9.249583, -1.678765, 10.14351], [2.24323, 4.432402, 10.153165], [9.153695, 1.221045, 9.393455], [2.147193, 7.345257, 9.402745], [9.240017, 3.988061, 8.498174], [2.263297, -0.430878, 9.019902], [9.036064, 6.89882, 7.743498], [2.25, 2.319439, 8.177116], [9.230235, -0.840824, 7.4254], [2.276869, 5.237902, 7.396093], [9.287432, 1.892174, 6.467127], [1.832173, 8.043781, 6.629802], [9.538644, 4.900993, 5.704791], [2.562436, 0.350755, 6.112862], [8.248164, 8.34573, 5.092873], [2.156854, 3.044494, 5.455108], [3.633563, 0.009669, 15.126799], [5.864135, 6.131658, 14.908726], [2.972334, 2.901601, 15.839064], [5.713415, -1.533586, 15.554362], [3.35319, 5.725922, 16.467596], [5.599609, 1.213266, 16.427527], [3.318033, -1.972521, 17.211131], [5.462281, 4.105576, 16.885974], [3.264419, 0.816107, 17.996427], [5.6338, -3.627692, 17.688598], [3.19619, 3.705941, 18.545263], [5.578188, -0.809075, 18.439417], [3.308573, -4.030293, 19.336065], [5.582667, 2.087267, 19.08144], [5.801917, 3.748669, 0.500207], [8.090496, 9.86095, 0.250522], [5.801266, 6.59875, 1.14394], [8.201966, 2.117452, 1.026504], [5.746168, 9.457944, 1.862678], [8.166584, 5.034097, 1.655258], [5.952684, 1.647272, 2.692399], [8.047637, 7.846027, 2.331988], [5.769379, 4.524914, 3.119681], [8.051348, 0.057636, 3.123089], [5.661435, 7.259664, 3.990336], [8.471051, 2.90398, 3.778101], [5.555583, -0.448196, 4.621454], [7.659197, 5.697331, 4.503972], [4.591795, 2.628038, 14.116647], [7.848483, -2.684239, 14.466565], [4.182261, 5.314748, 13.453126], [6.571204, 0.812531, 13.737588], [4.886929, -2.428, 12.83444], [6.755454, 3.762462, 13.093021], [4.472616, 0.40049, 12.174253], [6.81697, 6.488372, 12.119203], [4.512277, 3.318498, 11.385289], [7.00522, -1.242641, 11.794557], [4.498075, 6.073429, 10.524346], [6.799827, 1.654531, 11.027958], [4.615209, -1.676557, 10.134547], [6.889225, 4.431338, 10.15898], [4.516183, 1.210484, 9.400739], [6.786885, 7.343172, 9.418393], [4.604348, 3.995822, 8.52601], [6.905833, -0.419333, 9.019137], [4.37546, 6.92273, 7.74968], [6.872387, 2.330335, 8.173876], [4.592374, -0.829705, 7.434307], [6.909619, 5.277537, 7.414348], [4.646647, 1.8985, 6.451198], [6.51045, 8.087892, 6.711804], [4.841302, 4.881936, 5.821916], [7.202868, 0.358191, 6.109216], [3.518205, 8.372867, 5.081817], [6.795447, 3.080241, 5.462718]]}}, {"cell": "Σ13(31-40) tilt boundary with one Re", "site": "in place of one Ti, 0.3 Å from site 8, 11 neighbours at 2.33–3.22 Å and the next at 3.48", "energy_from_the_grain_eV": -0.585, "k_mesh": [4, 3, 2], "energy_eV": -288855.86892883707, "stress_GPa": [[-3.0705, -0.0464, -0.1847], [-0.0464, -0.0102, 0.1151], [-0.1847, 0.1151, -0.817]], "total_site_moment_bohr_magnetons": 0.0, "start_made_by": "relaxation in the learned potential PET-MAD", "start_angstrom": {"symbols": ["Ti", "Ti", "Ti", "Ti", "Ti", "Ti", "Ti", "Ti", "Ti", "Ti", "Ti", "Ti", "Ti", "Ti", "Ti", "Ti", "Ti", "Ti", "Ti", "Ti", "Ti", "Ti", "Ti", "Ti", "Ti", "Ti", "Ti", "Ti", "Ti", "Ti", "Ti", "Ti", "Ti", "Ti", "Ti", "Ti", "Ti", "Ti", "Ti", "Ti", "Ti", "Ti", "Ti", "Ti", "Ti", "Ti", "Ti", "Ti", "Ti", "Ti", "Ti", "Ti", "Ti", "Ti", "Re", "Ti", "Ti", "Ti", "Ti", "Ti", "Ti", "Ti", "Ti", "Ti", "Ti", "Ti", "Ti", "Ti", "Ti", "Ti", "Ti", "Ti", "Ti", "Ti", "Ti", "Ti", "Ti", "Ti", "Ti", "Ti", "Ti", "Ti", "Ti", "Ti", "Ti", "Ti", "Ti", "Ti", "Ti", "Ti", "Ti", "Ti", "Ti", "Ti", "Ti", "Ti", "Ti", "Ti", "Ti", "Ti", "Ti", "Ti", "Ti", "Ti", "Ti", "Ti", "Ti", "Ti", "Ti", "Ti", "Ti", "Ti"], "cell": [[9.2738, 0.0, 0.0], [0.0, 10.582654, 0.0], [2.086605, -4.938572, 19.524311]], "positions": [[8.268679, 0.008507, 15.137034], [10.486345, 6.127778, 14.909598], [7.600858, 2.878682, 15.834212], [10.344182, -1.538591, 15.54457], [7.988201, 5.703538, 16.448864], [10.24242, 1.21049, 16.432208], [7.950971, -2.014348, 17.208538], [10.090898, 4.08731, 16.888066], [7.904177, 0.796089, 17.992062], [10.280548, -3.664484, 17.664382], [7.826456, 3.678533, 18.54728], [10.217167, -0.847763, 18.424951], [7.945531, -4.057164, 19.301194], [10.210452, 2.065135, 19.120656], [1.168291, 3.702011, 0.483288], [3.432735, 9.822177, 0.225783], [1.156807, 6.60878, 1.183688], [3.550169, 2.068399, 0.99699], [1.109993, 9.421519, 1.84782], [3.48335, 4.969472, 1.589279], [1.292913, 1.646947, 2.670691], [3.420737, 7.764686, 2.371006], [1.158272, 4.518726, 3.151884], [3.396202, 0.051856, 3.101707], [1.028002, 7.255015, 4.065573], [3.798372, 2.854523, 3.715462], [0.862651, -0.427307, 4.640731], [3.139442, 5.716369, 4.440165], [9.229902, 2.628263, 14.122814], [3.205599, -2.682499, 14.452419], [8.820958, 5.315226, 13.444355], [1.938756, 0.813815, 13.73188], [9.514453, -2.422219, 12.815681], [2.114126, 3.76576, 13.105987], [9.105369, 0.399153, 12.176485], [2.166385, 6.492876, 12.116323], [9.145948, 3.326014, 11.399165], [2.362064, -1.235829, 11.776193], [9.127509, 6.080594, 10.499725], [2.162672, 1.658586, 11.027664], [9.253423, -1.666539, 10.117939], [2.247687, 4.436476, 10.173429], [9.15869, 1.222304, 9.409782], [2.136363, 7.331799, 9.410073], [9.239831, 4.009049, 8.554919], [2.279224, -0.408494, 9.00584], [9.000331, 6.932957, 7.677879], [2.249147, 2.352203, 8.163799], [9.232055, -0.800933, 7.421652], [2.292331, 5.27192, 7.403359], [9.276786, 1.926774, 6.468457], [1.903034, 8.116385, 6.728967], [9.462665, 4.823883, 5.835244], [2.582922, 0.384257, 6.110604], [8.330608, 8.436924, 5.149661], [2.165867, 3.058467, 5.428707], [3.634675, 0.006525, 15.132194], [5.85323, 6.123961, 14.90263], [2.964213, 2.878058, 15.837921], [5.706068, -1.544959, 15.545394], [3.353098, 5.704985, 16.445933], [5.606872, 1.206683, 16.424772], [3.306497, -2.013918, 17.206436], [5.451007, 4.084944, 16.879919], [3.269184, 0.794261, 17.99184], [5.645037, -3.658991, 17.656348], [3.185635, 3.679245, 18.555399], [5.581261, -0.859478, 18.411184], [3.30309, -4.057747, 19.296397], [5.568352, 2.06855, 19.102535], [5.814099, 3.699774, 0.486109], [8.069525, 9.807793, 0.26362], [5.803948, 6.619948, 1.167801], [8.189289, 2.079844, 1.005235], [5.703649, 9.422326, 1.837915], [8.114155, 4.986902, 1.632539], [5.93274, 1.648892, 2.679527], [8.061033, 7.829172, 2.42526], [5.799985, 4.528158, 3.166154], [8.021188, 0.018242, 3.076048], [5.674195, 7.266855, 3.974653], [8.431164, 2.837268, 3.730092], [5.537341, -0.414055, 4.612585], [7.77057, 5.777576, 4.523943], [4.59077, 2.625535, 14.120831], [7.843226, -2.681344, 14.453596], [4.184928, 5.314029, 13.442277], [6.571718, 0.807276, 13.729222], [4.881639, -2.422878, 12.814441], [6.751558, 3.760073, 13.102113], [4.46753, 0.396402, 12.16616], [6.819504, 6.495167, 12.118674], [4.505091, 3.317783, 11.400118], [6.999262, -1.235285, 11.765532], [4.498343, 6.086113, 10.528631], [6.800581, 1.651001, 11.025098], [4.612023, -1.675007, 10.106998], [6.879772, 4.418437, 10.177117], [4.517243, 1.232046, 9.398735], [6.798261, 7.34623, 9.402273], [4.591473, 4.006541, 8.544243], [6.908117, -0.418923, 8.991917], [4.386664, 6.936032, 7.774792], [6.889335, 2.332823, 8.160718], [4.62029, -0.774892, 7.404993], [6.911571, 5.217534, 7.462574], [4.647306, 1.941492, 6.44546], [6.53439, 8.068158, 6.648102], [4.848533, 4.91192, 5.828381], [7.256269, 0.361457, 6.050147], [3.571795, 8.3996, 5.100344], [6.810669, 3.072294, 5.436678]]}, "relaxed_by_dft_angstrom": {"symbols": ["Ti", "Ti", "Ti", "Ti", "Ti", "Ti", "Ti", "Ti", "Ti", "Ti", "Ti", "Ti", "Ti", "Ti", "Ti", "Ti", "Ti", "Ti", "Ti", "Ti", "Ti", "Ti", "Ti", "Ti", "Ti", "Ti", "Ti", "Ti", "Ti", "Ti", "Ti", "Ti", "Ti", "Ti", "Ti", "Ti", "Ti", "Ti", "Ti", "Ti", "Ti", "Ti", "Ti", "Ti", "Ti", "Ti", "Ti", "Ti", "Ti", "Ti", "Ti", "Ti", "Ti", "Ti", "Re", "Ti", "Ti", "Ti", "Ti", "Ti", "Ti", "Ti", "Ti", "Ti", "Ti", "Ti", "Ti", "Ti", "Ti", "Ti", "Ti", "Ti", "Ti", "Ti", "Ti", "Ti", "Ti", "Ti", "Ti", "Ti", "Ti", "Ti", "Ti", "Ti", "Ti", "Ti", "Ti", "Ti", "Ti", "Ti", "Ti", "Ti", "Ti", "Ti", "Ti", "Ti", "Ti", "Ti", "Ti", "Ti", "Ti", "Ti", "Ti", "Ti", "Ti", "Ti", "Ti", "Ti", "Ti", "Ti", "Ti", "Ti"], "cell": [[9.2738, 0.0, 0.0], [0.0, 10.582654, 0.0], [2.086605, -4.938572, 19.524311]], "positions": [[8.264808, -0.000592, 15.133633], [10.490166, 6.123496, 14.910236], [7.606131, 2.866007, 15.837132], [10.339926, -1.54792, 15.536853], [7.98572, 5.693578, 16.445134], [10.237036, 1.198208, 16.432408], [7.949714, -2.018229, 17.198055], [10.093951, 4.083101, 16.883231], [7.90328, 0.778205, 17.998367], [10.273232, -3.669494, 17.669724], [7.830363, 3.672309, 18.53886], [10.217838, -0.861365, 18.423258], [7.940775, -4.063906, 19.298743], [10.208375, 2.06041, 19.107207], [1.167098, 3.679743, 0.487563], [3.430936, 9.814461, 0.207153], [1.154866, 6.593004, 1.157535], [3.544378, 2.051522, 1.000599], [1.115278, 9.438306, 1.856289], [3.479471, 4.953922, 1.563964], [1.280218, 1.651979, 2.706399], [3.412013, 7.752924, 2.338118], [1.149889, 4.539786, 3.148375], [3.384114, 0.03685, 3.103748], [1.049445, 7.282015, 4.059369], [3.783674, 2.854727, 3.714523], [0.833783, -0.438173, 4.664979], [3.14828, 5.736032, 4.413414], [9.232145, 2.618537, 14.119474], [3.207356, -2.691377, 14.457571], [8.826817, 5.306918, 13.448277], [1.933765, 0.806392, 13.73744], [9.508663, -2.428907, 12.808646], [2.116902, 3.762004, 13.105515], [9.107686, 0.399583, 12.172581], [2.17701, 6.486735, 12.125233], [9.14973, 3.328913, 11.392788], [2.362944, -1.240845, 11.785008], [9.140459, 6.084813, 10.519641], [2.161934, 1.665218, 11.038135], [9.247785, -1.657661, 10.115467], [2.254107, 4.439413, 10.17314], [9.154668, 1.243885, 9.408172], [2.158385, 7.34738, 9.430721], [9.250031, 4.032365, 8.525841], [2.270268, -0.390919, 9.015626], [9.027864, 6.955343, 7.720782], [2.253936, 2.359406, 8.167179], [9.230931, -0.760493, 7.413857], [2.31066, 5.301448, 7.403186], [9.274079, 1.975865, 6.450784], [1.925878, 8.132447, 6.750533], [9.511747, 4.944309, 5.803264], [2.577543, 0.411354, 6.09385], [8.370925, 8.285263, 5.22956], [2.18493, 3.108182, 5.453928], [3.627298, -0.002512, 15.132397], [5.855866, 6.1182, 14.902382], [2.961781, 2.868066, 15.839045], [5.703099, -1.552795, 15.531976], [3.349807, 5.69376, 16.451357], [5.60747, 1.192454, 16.417321], [3.30305, -2.023226, 17.199299], [5.451343, 4.071628, 16.86716], [3.266777, 0.781142, 17.991146], [5.64127, -3.666881, 17.656241], [3.186665, 3.667315, 18.553378], [5.577655, -0.875575, 18.403032], [3.296608, -4.060424, 19.2958], [5.573375, 2.059593, 19.087046], [5.814117, 3.673052, 0.48132], [8.07265, 9.809252, 0.257848], [5.805726, 6.610676, 1.164436], [8.188941, 2.057617, 1.019494], [5.699718, 9.402519, 1.822983], [8.110007, 4.972601, 1.616931], [5.925879, 1.631036, 2.677914], [8.081382, 7.812627, 2.403469], [5.777815, 4.529088, 3.144247], [7.997622, -0.039922, 3.118066], [5.6822, 7.315104, 3.942826], [8.403158, 2.848811, 3.743386], [5.521153, -0.395641, 4.642789], [7.6793, 5.75384, 4.525188], [4.591088, 2.616554, 14.118275], [7.844904, -2.690662, 14.457087], [4.187736, 5.305551, 13.44812], [6.573813, 0.801991, 13.726198], [4.876663, -2.431706, 12.806569], [6.755113, 3.756416, 13.107975], [4.464777, 0.393735, 12.170565], [6.821725, 6.478462, 12.128204], [4.516232, 3.322019, 11.397479], [7.001198, -1.240365, 11.768832], [4.510511, 6.088155, 10.533811], [6.798602, 1.647063, 11.033524], [4.60312, -1.665901, 10.109497], [6.887967, 4.421912, 10.167592], [4.512374, 1.24281, 9.405246], [6.814658, 7.353874, 9.433782], [4.600682, 4.015892, 8.531527], [6.905031, -0.416717, 8.991547], [4.409201, 6.952517, 7.801979], [6.893479, 2.331334, 8.17071], [4.581262, -0.763914, 7.406682], [6.920451, 5.250657, 7.445273], [4.649602, 1.948463, 6.450776], [6.532924, 8.112868, 6.651728], [4.856927, 4.935517, 5.813848], [7.274322, 0.36358, 6.047287], [3.561842, 8.434101, 5.071012], [6.796641, 3.082393, 5.452562]]}}, {"cell": "Σ13(31-40) tilt boundary with one Re", "site": "interstitial, 12 neighbours at 2.47–3.30 Å and the next at 3.68", "energy_from_the_grain_eV": -0.294, "k_mesh": [4, 3, 2], "energy_eV": -291359.85916887823, "stress_GPa": [[-3.6355, -0.0423, -0.4051], [-0.0423, -1.4086, -0.1321], [-0.4051, -0.1321, -2.2775]], "total_site_moment_bohr_magnetons": 0.0, "start_made_by": "relaxation in the learned potential PET-MAD", "start_angstrom": {"symbols": ["Ti", "Ti", "Ti", "Ti", "Ti", "Ti", "Ti", "Ti", "Ti", "Ti", "Ti", "Ti", "Ti", "Ti", "Ti", "Ti", "Ti", "Ti", "Ti", "Ti", "Ti", "Ti", "Ti", "Ti", "Ti", "Ti", "Ti", "Ti", "Ti", "Ti", "Ti", "Ti", "Ti", "Ti", "Ti", "Ti", "Ti", "Ti", "Ti", "Ti", "Ti", "Ti", "Ti", "Ti", "Ti", "Ti", "Ti", "Ti", "Ti", "Ti", "Ti", "Ti", "Ti", "Ti", "Ti", "Ti", "Ti", "Ti", "Ti", "Ti", "Ti", "Ti", "Ti", "Ti", "Ti", "Ti", "Ti", "Ti", "Ti", "Ti", "Ti", "Ti", "Ti", "Ti", "Ti", "Ti", "Ti", "Ti", "Ti", "Ti", "Ti", "Ti", "Ti", "Ti", "Ti", "Ti", "Ti", "Ti", "Ti", "Ti", "Ti", "Ti", "Ti", "Ti", "Ti", "Ti", "Ti", "Ti", "Ti", "Ti", "Ti", "Ti", "Ti", "Ti", "Ti", "Ti", "Ti", "Ti", "Ti", "Ti", "Ti", "Ti", "Re"], "cell": [[9.2738, 0.0, 0.0], [0.0, 10.582654, 0.0], [2.086605, -4.938572, 19.524311]], "positions": [[8.222582, 0.016577, 15.07068], [10.370524, 6.493688, 14.928776], [7.783338, 2.920773, 15.750944], [10.325564, -1.377631, 15.54464], [8.060792, 5.675245, 16.421074], [10.165981, 1.369412, 16.393086], [7.954883, -2.069951, 17.144833], [10.266542, 4.117583, 17.406539], [7.930737, 0.787635, 17.930885], [10.285979, -3.620326, 17.729108], [7.857975, 3.624989, 18.586759], [10.209749, -0.848021, 18.384775], [7.973676, -4.10977, 19.259217], [10.278994, 2.030192, 19.158231], [1.16837, 3.622685, 0.45462], [3.511041, 9.809141, 0.311222], [1.194183, 6.52366, 1.213874], [3.562905, 2.041578, 0.975032], [1.13862, 9.373819, 1.965986], [3.489939, 4.911373, 1.540878], [1.287044, 1.597144, 2.663405], [3.450627, 7.724217, 2.334987], [1.151162, 4.460345, 3.120224], [3.406657, 0.024376, 3.141209], [1.042978, 7.217271, 4.04303], [3.79049, 2.82846, 3.688133], [0.902202, -0.43858, 4.648113], [3.128003, 5.689799, 4.375992], [10.283951, 3.845407, 14.890584], [3.152015, -2.610106, 14.437894], [8.825733, 5.403331, 13.29402], [1.764077, 0.913665, 13.731533], [9.464094, -2.368883, 12.79554], [2.142267, 3.675263, 12.667448], [9.004249, 0.291039, 11.97954], [2.062981, 6.498592, 12.134399], [9.092763, 3.350478, 11.194837], [2.299102, -1.221849, 11.766242], [9.075888, 6.102152, 10.458245], [2.109315, 1.641369, 10.917499], [9.194252, -1.718372, 10.051984], [2.218027, 4.431056, 10.036802], [9.108089, 1.2278, 9.275503], [2.116809, 7.337536, 9.392112], [9.193795, 4.029501, 8.436286], [2.224985, -0.412455, 8.978838], [8.998725, 6.910633, 7.730877], [2.222885, 2.363238, 8.101909], [9.200584, -0.825381, 7.380926], [2.268289, 5.284948, 7.312582], [9.254867, 1.912312, 6.395006], [1.870288, 8.108089, 6.726011], [9.439231, 4.867396, 5.784685], [2.545209, 0.37062, 6.112001], [8.155737, 8.368432, 5.086198], [2.154696, 3.044752, 5.395537], [3.612352, 0.038569, 15.154374], [5.804645, 6.100996, 14.908669], [3.176424, 2.724978, 16.260271], [5.659089, -1.568886, 15.548811], [3.313892, 5.63409, 16.464323], [5.63005, 1.215895, 16.369144], [3.295975, -2.103474, 17.195617], [5.583374, 4.115406, 16.886577], [3.283582, 0.66374, 18.00387], [5.656047, -3.717925, 17.650561], [3.33378, 3.687475, 18.764056], [5.597559, -0.906614, 18.370886], [3.314476, -4.119893, 19.311122], [5.593292, 2.006827, 19.059557], [5.820167, 3.658539, 0.423486], [8.099346, 9.790064, 0.412175], [5.814386, 6.557912, 1.148059], [8.186247, 2.053084, 1.017838], [5.758558, 9.366677, 1.936396], [8.121953, 4.917729, 1.577903], [5.917194, 1.596312, 2.644217], [8.087902, 7.728977, 2.389232], [5.780847, 4.475043, 3.109519], [8.028862, 0.02233, 3.172587], [5.673207, 7.224316, 4.015701], [8.418042, 2.826878, 3.702435], [5.530769, -0.431971, 4.652592], [7.75744, 5.685559, 4.39455], [4.445573, 2.652733, 14.118301], [7.758197, -2.671938, 14.403292], [4.042055, 5.325685, 13.500097], [6.404074, 0.71681, 13.683522], [4.795499, -2.429906, 12.801713], [6.710115, 3.736038, 13.123659], [4.35988, 0.430799, 12.138686], [6.721476, 6.445407, 12.096721], [4.517938, 3.304077, 11.334379], [6.884779, -1.304305, 11.698024], [4.409643, 6.068073, 10.584512], [6.769108, 1.659179, 11.028411], [4.538263, -1.656692, 10.098117], [6.821894, 4.474241, 10.102243], [4.490735, 1.231673, 9.354126], [6.705083, 7.32028, 9.397306], [4.568847, 4.03468, 8.483887], [6.871241, -0.414699, 9.010111], [4.365368, 6.897002, 7.753834], [6.845766, 2.367854, 8.151852], [4.561012, -0.822985, 7.411632], [6.902826, 5.283543, 7.319518], [4.620454, 1.914848, 6.421519], [6.492088, 8.10678, 6.730477], [4.798189, 4.864648, 5.791641], [7.17146, 0.379434, 6.135794], [3.528766, 8.374588, 5.072776], [6.783435, 3.050671, 5.412415], [8.770863, 2.264903, 13.522984]]}, "relaxed_by_dft_angstrom": {"symbols": ["Ti", "Ti", "Ti", "Ti", "Ti", "Ti", "Ti", "Ti", "Ti", "Ti", "Ti", "Ti", "Ti", "Ti", "Ti", "Ti", "Ti", "Ti", "Ti", "Ti", "Ti", "Ti", "Ti", "Ti", "Ti", "Ti", "Ti", "Ti", "Ti", "Ti", "Ti", "Ti", "Ti", "Ti", "Ti", "Ti", "Ti", "Ti", "Ti", "Ti", "Ti", "Ti", "Ti", "Ti", "Ti", "Ti", "Ti", "Ti", "Ti", "Ti", "Ti", "Ti", "Ti", "Ti", "Ti", "Ti", "Ti", "Ti", "Ti", "Ti", "Ti", "Ti", "Ti", "Ti", "Ti", "Ti", "Ti", "Ti", "Ti", "Ti", "Ti", "Ti", "Ti", "Ti", "Ti", "Ti", "Ti", "Ti", "Ti", "Ti", "Ti", "Ti", "Ti", "Ti", "Ti", "Ti", "Ti", "Ti", "Ti", "Ti", "Ti", "Ti", "Ti", "Ti", "Ti", "Ti", "Ti", "Ti", "Ti", "Ti", "Ti", "Ti", "Ti", "Ti", "Ti", "Ti", "Ti", "Ti", "Ti", "Ti", "Ti", "Ti", "Re"], "cell": [[9.2738, 0.0, 0.0], [0.0, 10.582654, 0.0], [2.086605, -4.938572, 19.524311]], "positions": [[8.228668, 0.031805, 15.078003], [10.395331, 6.520686, 14.919649], [7.77741, 2.94048, 15.746562], [10.32529, -1.361296, 15.536047], [8.090391, 5.676715, 16.374968], [10.208104, 1.356721, 16.381179], [7.975074, -2.049268, 17.14739], [10.20674, 4.097343, 17.302924], [7.952373, 0.80664, 17.951536], [10.292838, -3.628215, 17.748619], [7.842652, 3.647002, 18.607415], [10.221258, -0.828062, 18.400367], [7.96669, -4.104799, 19.285182], [10.27355, 2.055556, 19.163876], [1.17917, 3.642041, 0.464894], [3.495717, 9.816998, 0.319304], [1.204007, 6.544321, 1.218696], [3.577853, 2.057083, 0.978557], [1.129017, 9.386683, 1.964063], [3.502016, 4.913082, 1.540476], [1.298907, 1.613468, 2.664088], [3.449066, 7.734411, 2.350863], [1.158867, 4.480061, 3.12452], [3.406434, 0.034242, 3.141261], [1.047236, 7.233649, 4.071703], [3.793854, 2.830194, 3.689514], [0.903229, -0.434369, 4.644694], [3.13733, 5.687287, 4.366822], [10.28612, 3.82633, 14.877613], [3.150432, -2.563649, 14.442624], [8.757009, 5.418437, 13.366214], [1.775584, 0.891058, 13.730136], [9.445657, -2.399305, 12.787341], [2.176158, 3.692923, 12.651542], [9.009622, 0.279251, 12.001162], [2.065088, 6.450226, 12.155154], [9.074336, 3.341806, 11.237333], [2.285519, -1.257868, 11.774396], [9.087467, 6.074429, 10.473673], [2.082667, 1.625457, 10.933164], [9.166994, -1.724461, 10.03279], [2.227289, 4.390357, 10.019957], [9.090876, 1.228688, 9.266582], [2.123009, 7.323379, 9.418913], [9.198318, 4.023203, 8.413971], [2.2035, -0.424089, 8.992852], [9.00001, 6.911763, 7.745544], [2.215978, 2.336247, 8.08356], [9.186638, -0.808983, 7.373056], [2.267841, 5.298887, 7.301603], [9.24948, 1.922622, 6.36927], [1.886844, 8.111009, 6.75918], [9.437092, 4.878335, 5.783569], [2.540043, 0.36151, 6.099901], [8.152953, 8.360083, 5.100692], [2.158315, 3.045274, 5.397971], [3.630437, 0.073553, 15.155628], [5.84897, 6.076604, 14.882937], [3.158543, 2.76144, 16.143332], [5.658032, -1.587186, 15.571938], [3.330804, 5.643686, 16.487503], [5.642853, 1.227557, 16.37526], [3.291842, -2.0853, 17.20827], [5.558058, 4.10699, 16.892709], [3.292883, 0.710832, 18.005719], [5.679885, -3.706685, 17.640808], [3.319821, 3.681942, 18.72519], [5.614577, -0.899709, 18.367627], [3.333306, -4.10672, 19.324634], [5.597908, 2.013729, 19.066282], [5.838448, 3.654065, 0.436173], [8.092117, 9.808392, 0.40513], [5.822534, 6.567067, 1.165083], [8.207822, 2.057912, 1.023392], [5.747009, 9.365292, 1.952097], [8.125861, 4.934258, 1.578645], [5.922924, 1.601257, 2.637978], [8.092327, 7.740576, 2.407052], [5.788348, 4.478071, 3.11612], [8.028977, 0.036466, 3.181518], [5.677556, 7.219465, 4.030527], [8.413419, 2.836525, 3.689903], [5.526689, -0.429405, 4.651067], [7.763763, 5.683105, 4.393792], [4.519122, 2.649346, 14.09444], [7.738738, -2.651232, 14.398784], [3.928025, 5.317686, 13.613309], [6.415045, 0.714384, 13.675695], [4.80245, -2.453562, 12.799721], [6.696156, 3.763337, 13.100767], [4.349084, 0.394435, 12.129201], [6.739982, 6.432593, 12.078221], [4.531735, 3.283047, 11.308051], [6.881304, -1.303804, 11.682614], [4.392788, 6.024278, 10.605314], [6.756755, 1.626638, 11.012709], [4.514798, -1.686431, 10.09812], [6.836307, 4.475411, 10.060304], [4.468244, 1.224088, 9.348292], [6.701687, 7.311113, 9.413153], [4.568956, 4.020526, 8.453864], [6.839181, -0.424518, 8.984075], [4.368501, 6.882565, 7.787969], [6.840606, 2.360349, 8.140079], [4.530056, -0.825585, 7.403098], [6.905628, 5.288564, 7.303145], [4.620736, 1.902362, 6.412098], [6.493161, 8.105058, 6.750088], [4.789699, 4.866946, 5.794033], [7.163946, 0.371667, 6.125425], [3.536818, 8.361401, 5.080161], [6.775198, 3.041926, 5.406842], [8.808199, 2.212565, 13.528551]]}}, {"cell": "clean (10-11) twin boundary", "k_mesh": [4, 6, 1], "energy_eV": -210366.14538684112, "stress_GPa": [[1.9174, 0.0083, -0.1148], [0.0083, -0.379, 0.297], [-0.1148, 0.297, -0.4918]], "total_site_moment_bohr_magnetons": 0.0, "start_made_by": "relaxation in the learned potential PET-MAD", "start_angstrom": {"symbols": ["Ti", "Ti", "Ti", "Ti", "Ti", "Ti", "Ti", "Ti", "Ti", "Ti", "Ti", "Ti", "Ti", "Ti", "Ti", "Ti", "Ti", "Ti", "Ti", "Ti", "Ti", "Ti", "Ti", "Ti", "Ti", "Ti", "Ti", "Ti", "Ti", "Ti", "Ti", "Ti", "Ti", "Ti", "Ti", "Ti", "Ti", "Ti", "Ti", "Ti", "Ti", "Ti", "Ti", "Ti", "Ti", "Ti", "Ti", "Ti", "Ti", "Ti", "Ti", "Ti", "Ti", "Ti", "Ti", "Ti", "Ti", "Ti", "Ti", "Ti", "Ti", "Ti", "Ti", "Ti", "Ti", "Ti", "Ti", "Ti", "Ti", "Ti", "Ti", "Ti", "Ti", "Ti", "Ti", "Ti", "Ti", "Ti", "Ti", "Ti", "Ti", "Ti", "Ti", "Ti"], "cell": [[8.8053, -0.0, 0.0], [-1.46755, 5.287906, 0.0], [-0.073378, 0.969449, 31.313173]], "positions": [[3.486124, 5.436102, 23.640529], [3.490704, 1.723911, 25.576501], [2.013436, 4.234139, 25.853377], [0.542851, 2.951038, 27.968863], [3.483304, 5.728514, 27.950425], [2.016021, 4.259084, 30.094539], [0.551189, 1.717879, 30.318815], [3.560421, 4.540173, 1.024664], [2.095589, 1.998968, 1.24894], [0.628306, 0.529538, 3.393053], [3.568759, 3.307015, 3.374616], [2.098174, 2.023913, 5.490102], [3.556006, 4.534141, 5.766978], [0.625486, 0.82195, 7.702949], [2.029194, 2.969499, 23.308551], [0.556047, 1.35005, 21.420337], [3.504996, 4.187497, 21.060325], [2.030999, 2.549173, 19.199311], [2.048123, 5.394744, 18.825165], [3.50841, 3.748591, 16.974285], [2.059592, 1.309107, 16.595718], [2.052018, 4.948945, 14.74776], [0.6032, 2.509461, 14.369194], [2.063487, 0.863308, 12.518314], [2.080611, 3.708879, 12.144168], [0.606614, 2.070555, 10.283154], [3.555563, 4.908002, 9.923141], [2.082416, 3.288553, 8.034928], [6.421224, 5.436102, 23.640529], [6.425804, 1.723911, 25.576501], [4.948536, 4.234139, 25.853377], [3.477951, 2.951038, 27.968863], [6.418404, 5.728514, 27.950425], [4.951121, 4.259084, 30.094539], [3.486289, 1.717879, 30.318815], [6.495521, 4.540173, 1.024664], [5.030689, 1.998968, 1.24894], [3.563406, 0.529538, 3.393053], [6.503859, 3.307015, 3.374616], [5.033274, 2.023913, 5.490102], [6.491106, 4.534141, 5.766978], [3.560586, 0.82195, 7.702949], [4.964294, 2.969499, 23.308551], [3.491147, 1.35005, 21.420337], [6.440096, 4.187497, 21.060325], [4.966099, 2.549173, 19.199311], [4.983223, 5.394744, 18.825165], [6.44351, 3.748591, 16.974285], [4.994692, 1.309107, 16.595718], [4.987118, 4.948945, 14.74776], [3.5383, 2.509461, 14.369194], [4.998587, 0.863308, 12.518314], [5.015711, 3.708879, 12.144168], [3.541714, 2.070555, 10.283154], [6.490663, 4.908002, 9.923141], [5.017516, 3.288553, 8.034928], [0.551024, 5.436102, 23.640529], [0.555604, 1.723911, 25.576501], [-0.921664, 4.234139, 25.853377], [6.413051, 2.951038, 27.968863], [0.548204, 5.728514, 27.950425], [-0.919079, 4.259084, 30.094539], [6.421389, 1.717879, 30.318815], [0.625321, 4.540173, 1.024664], [7.965789, 1.998968, 1.24894], [6.498506, 0.529538, 3.393053], [0.633659, 3.307015, 3.374616], [7.968374, 2.023913, 5.490102], [0.620906, 4.534141, 5.766978], [6.495686, 0.82195, 7.702949], [7.899394, 2.969499, 23.308551], [6.426247, 1.35005, 21.420337], [0.569896, 4.187497, 21.060325], [7.901199, 2.549173, 19.199311], [-0.886977, 5.394744, 18.825165], [0.57331, 3.748591, 16.974285], [7.929792, 1.309107, 16.595718], [-0.883082, 4.948945, 14.74776], [6.4734, 2.509461, 14.369194], [7.933687, 0.863308, 12.518314], [-0.854489, 3.708879, 12.144168], [6.476814, 2.070555, 10.283154], [0.620463, 4.908002, 9.923141], [-0.852684, 3.288553, 8.034928]]}, "relaxed_by_dft_angstrom": {"symbols": ["Ti", "Ti", "Ti", "Ti", "Ti", "Ti", "Ti", "Ti", "Ti", "Ti", "Ti", "Ti", "Ti", "Ti", "Ti", "Ti", "Ti", "Ti", "Ti", "Ti", "Ti", "Ti", "Ti", "Ti", "Ti", "Ti", "Ti", "Ti", "Ti", "Ti", "Ti", "Ti", "Ti", "Ti", "Ti", "Ti", "Ti", "Ti", "Ti", "Ti", "Ti", "Ti", "Ti", "Ti", "Ti", "Ti", "Ti", "Ti", "Ti", "Ti", "Ti", "Ti", "Ti", "Ti", "Ti", "Ti", "Ti", "Ti", "Ti", "Ti", "Ti", "Ti", "Ti", "Ti", "Ti", "Ti", "Ti", "Ti", "Ti", "Ti", "Ti", "Ti", "Ti", "Ti", "Ti", "Ti", "Ti", "Ti", "Ti", "Ti", "Ti", "Ti", "Ti", "Ti"], "cell": [[8.8053, 0.0, 0.0], [-1.46755, 5.287906, 0.0], [-0.073378, 0.969449, 31.313173]], "positions": [[3.495286, 5.414456, 23.63594], [3.494652, 1.707471, 25.536297], [2.023453, 4.215751, 25.852533], [0.554068, 2.956346, 27.962268], [3.489871, 5.748814, 27.931642], [2.02027, 4.261156, 30.074581], [0.552258, 1.728696, 30.354635], [3.559352, 4.529356, 0.988843], [2.09134, 1.996896, 1.268897], [0.621739, 0.509238, 3.411836], [3.557542, 3.301706, 3.381211], [2.088157, 2.042301, 5.490946], [3.552058, 4.550581, 5.807181], [0.616324, 0.843596, 7.707539], [2.031868, 2.946477, 23.2965], [0.565775, 1.336462, 21.414758], [3.506016, 4.17412, 21.056302], [2.039961, 2.541914, 19.194436], [2.046486, 5.387071, 18.822816], [3.515363, 3.746804, 16.9704], [2.055124, 1.305577, 16.597514], [2.056486, 4.952475, 14.745965], [0.596247, 2.511248, 14.373079], [2.065124, 0.870981, 12.520663], [2.071649, 3.716138, 12.149042], [0.605594, 2.083932, 10.287177], [3.545835, 4.92159, 9.92872], [2.079742, 3.311575, 8.046978], [6.430386, 5.414456, 23.63594], [6.429752, 1.707471, 25.536297], [4.958553, 4.215751, 25.852533], [3.489168, 2.956346, 27.962268], [6.424971, 5.748814, 27.931642], [4.95537, 4.261156, 30.074581], [3.487358, 1.728696, 30.354635], [6.494452, 4.529356, 0.988843], [5.02644, 1.996896, 1.268897], [3.556839, 0.509238, 3.411836], [6.492642, 3.301706, 3.381211], [5.023257, 2.042301, 5.490946], [6.487158, 4.550581, 5.807181], [3.551424, 0.843596, 7.707539], [4.966968, 2.946477, 23.2965], [3.500875, 1.336462, 21.414758], [6.441116, 4.17412, 21.056302], [4.975061, 2.541914, 19.194436], [4.981586, 5.387071, 18.822816], [6.450463, 3.746804, 16.9704], [4.990224, 1.305577, 16.597514], [4.991586, 4.952475, 14.745965], [3.531347, 2.511248, 14.373079], [5.000224, 0.870981, 12.520663], [5.006749, 3.716138, 12.149042], [3.540694, 2.083932, 10.287177], [6.480935, 4.92159, 9.92872], [5.014842, 3.311575, 8.046978], [0.560186, 5.414456, 23.63594], [0.559552, 1.707471, 25.536297], [-0.911647, 4.215751, 25.852533], [6.424268, 2.956346, 27.962268], [0.554771, 5.748814, 27.931642], [-0.91483, 4.261156, 30.074581], [6.422458, 1.728696, 30.354635], [0.624252, 4.529356, 0.988843], [7.96154, 1.996896, 1.268897], [6.491939, 0.509238, 3.411836], [0.622442, 3.301706, 3.381211], [7.958357, 2.042301, 5.490946], [0.616958, 4.550581, 5.807181], [6.486524, 0.843596, 7.707539], [7.902068, 2.946477, 23.2965], [6.435975, 1.336462, 21.414758], [0.570916, 4.17412, 21.056302], [7.910161, 2.541914, 19.194436], [-0.888614, 5.387071, 18.822816], [0.580263, 3.746804, 16.9704], [7.925324, 1.305577, 16.597514], [-0.878614, 4.952475, 14.745965], [6.466447, 2.511248, 14.373079], [7.935324, 0.870981, 12.520663], [-0.863451, 3.716138, 12.149042], [6.475794, 2.083932, 10.287177], [0.610735, 4.92159, 9.92872], [-0.855358, 3.311575, 8.046978]]}}, {"cell": "(10-11) twin boundary with one Re", "site": "in place of one Ti, 0.6 Å from site 2, with like sites only 2.94 Å apart, 8 neighbours at 2.60–2.71 Å and the next at 3.29", "energy_from_the_grain_eV": -0.812, "k_mesh": [4, 6, 1], "energy_eV": -218743.32584995314, "stress_GPa": [[1.9989, -0.232, -0.1268], [-0.232, -0.0748, 0.3589], [-0.1268, 0.3589, -0.1577]], "total_site_moment_bohr_magnetons": 0.0, "start_made_by": "relaxation in the learned potential PET-MAD", "start_angstrom": {"symbols": ["Ti", "Ti", "Ti", "Ti", "Ti", "Ti", "Ti", "Ti", "Ti", "Ti", "Ti", "Ti", "Ti", "Ti", "Ti", "Ti", "Ti", "Ti", "Ti", "Ti", "Ti", "Ti", "Ti", "Ti", "Ti", "Ti", "Ti", "Ti", "Ti", "Ti", "Ti", "Ti", "Ti", "Ti", "Ti", "Ti", "Ti", "Ti", "Ti", "Ti", "Ti", "Ti", "Ti", "Ti", "Ti", "Ti", "Ti", "Ti", "Ti", "Ti", "Ti", "Ti", "Ti", "Ti", "Ti", "Ti", "Ti", "Ti", "Ti", "Ti", "Ti", "Ti", "Ti", "Ti", "Ti", "Ti", "Re", "Ti", "Ti", "Ti", "Ti", "Ti", "Ti", "Ti", "Ti", "Ti", "Ti", "Ti", "Ti", "Ti", "Ti", "Ti", "Ti", "Ti"], "cell": [[8.8053, 0.0, 0.0], [-1.46755, 5.287906, 0.0], [-0.073378, 0.969449, 31.313173]], "positions": [[3.474954, 5.422866, 23.646181], [3.482886, 1.713, 25.563662], [2.011876, 4.220392, 25.871942], [0.532669, 2.959994, 27.981944], [3.477144, 5.756745, 27.980204], [1.978643, 4.260465, 30.091107], [0.55327, 1.729817, 30.380864], [3.526211, 4.539801, 0.985749], [2.163617, 2.017524, 1.295258], [0.62491, 0.676101, 3.398741], [3.81649, 3.306772, 3.38811], [2.157667, 2.06045, 5.482872], [3.512257, 4.552047, 5.813278], [0.621938, 0.826779, 7.705148], [2.014246, 2.95207, 23.312708], [0.547534, 1.343789, 21.424045], [3.485451, 4.179621, 21.065365], [2.019316, 2.548568, 19.197583], [2.023874, 5.391771, 18.827842], [3.493507, 3.752334, 16.970157], [2.031336, 1.309001, 16.596584], [2.035998, 4.956447, 14.740959], [0.570337, 2.514955, 14.368386], [2.043678, 0.873971, 12.521348], [2.049323, 3.715561, 12.141277], [0.578844, 2.079991, 10.281708], [3.518349, 4.924457, 9.895105], [2.021675, 3.306978, 8.03572], [6.411666, 5.42206, 23.645943], [6.410798, 1.713033, 25.551449], [4.938917, 4.225713, 25.86757], [3.472056, 2.96508, 27.993426], [6.403445, 5.751143, 27.970692], [4.930806, 4.241067, 30.127227], [3.438439, 1.737671, 30.398544], [6.452067, 4.504589, 0.988905], [5.101726, 2.030258, 1.396298], [3.556626, 0.469564, 3.423019], [7.255781, 3.276118, 3.401131], [5.106058, 2.068251, 5.38949], [6.4472, 4.506656, 5.840073], [3.502289, 0.845286, 7.672071], [4.946115, 2.952652, 23.311208], [3.480734, 1.343743, 21.42218], [6.420038, 4.180751, 21.064505], [4.954808, 2.548665, 19.197941], [4.959369, 5.392375, 18.827911], [6.428165, 3.751772, 16.968048], [4.966803, 1.30942, 16.599404], [4.966986, 4.956377, 14.738819], [3.508923, 2.5133, 14.371187], [4.970773, 0.873402, 12.502588], [4.977285, 3.72012, 12.138498], [3.515608, 2.086819, 10.262558], [6.446215, 4.917336, 9.905755], [4.96934, 3.29401, 8.009549], [0.543022, 5.421647, 23.654988], [0.535095, 1.714891, 25.551781], [-0.934839, 4.224615, 25.869117], [6.40108, 2.961876, 27.971906], [0.542113, 5.755524, 27.944401], [-0.913217, 4.269932, 30.084943], [6.415926, 1.734056, 30.364139], [0.527946, 4.491182, 1.133054], [7.964874, 1.954386, 1.223566], [6.599371, 0.411351, 3.432605], [1.193727, 3.277809, 3.398928], [7.978749, 1.980458, 5.546713], [0.503189, 4.520062, 5.670238], [6.468413, 0.847628, 7.697123], [7.882683, 2.95296, 23.310071], [6.416151, 1.344928, 21.42222], [0.550699, 4.18009, 21.068192], [7.889995, 2.548292, 19.198334], [-0.910513, 5.392276, 18.828009], [0.558644, 3.751932, 16.969601], [7.90125, 1.309837, 16.597425], [-0.903534, 4.955572, 14.741519], [6.440112, 2.513394, 14.365614], [7.912156, 0.871382, 12.510683], [-0.890691, 3.717043, 12.139469], [6.446085, 2.080374, 10.281026], [0.589968, 4.921854, 9.932777], [-0.861007, 3.309008, 8.049679]]}, "relaxed_by_dft_angstrom": {"symbols": ["Ti", "Ti", "Ti", "Ti", "Ti", "Ti", "Ti", "Ti", "Ti", "Ti", "Ti", "Ti", "Ti", "Ti", "Ti", "Ti", "Ti", "Ti", "Ti", "Ti", "Ti", "Ti", "Ti", "Ti", "Ti", "Ti", "Ti", "Ti", "Ti", "Ti", "Ti", "Ti", "Ti", "Ti", "Ti", "Ti", "Ti", "Ti", "Ti", "Ti", "Ti", "Ti", "Ti", "Ti", "Ti", "Ti", "Ti", "Ti", "Ti", "Ti", "Ti", "Ti", "Ti", "Ti", "Ti", "Ti", "Ti", "Ti", "Ti", "Ti", "Ti", "Ti", "Ti", "Ti", "Ti", "Ti", "Re", "Ti", "Ti", "Ti", "Ti", "Ti", "Ti", "Ti", "Ti", "Ti", "Ti", "Ti", "Ti", "Ti", "Ti", "Ti", "Ti", "Ti"], "cell": [[8.8053, 0.0, 0.0], [-1.46755, 5.287906, 0.0], [-0.073378, 0.969449, 31.313173]], "positions": [[3.469817, 5.412248, 23.647716], [3.477308, 1.705948, 25.560009], [2.00146, 4.211241, 25.871897], [0.523542, 2.947997, 27.990674], [3.463777, 5.74317, 27.974839], [1.954817, 4.254222, 30.110722], [0.562032, 1.712932, 30.377626], [3.524489, 4.548722, 0.999302], [2.201862, 2.027316, 1.294743], [0.608694, 0.758646, 3.397093], [3.86721, 3.346905, 3.380802], [2.205323, 2.067509, 5.472636], [3.521354, 4.578548, 5.793481], [0.62576, 0.833898, 7.697296], [2.013746, 2.939714, 23.312852], [0.545154, 1.331909, 21.425459], [3.485735, 4.168664, 21.067434], [2.018613, 2.53862, 19.200135], [2.024196, 5.383271, 18.831989], [3.490242, 3.744249, 16.973451], [2.028225, 1.301621, 16.59932], [2.032719, 4.952675, 14.741783], [0.565334, 2.510503, 14.376254], [2.036275, 0.872968, 12.523309], [2.039299, 3.707404, 12.144946], [0.567892, 2.07945, 10.272914], [3.521902, 4.921502, 9.898566], [2.016911, 3.305621, 8.023161], [6.409901, 5.411655, 23.649831], [6.405696, 1.706862, 25.548234], [4.929749, 4.216777, 25.868965], [3.451922, 2.954307, 27.992143], [6.387507, 5.745477, 27.962836], [4.913089, 4.232142, 30.123317], [3.455592, 1.718806, 30.389143], [6.425408, 4.504728, 1.017936], [5.110064, 2.015792, 1.32812], [3.584937, 0.524092, 3.406623], [7.357182, 3.290424, 3.389413], [5.108103, 2.071574, 5.4374], [6.436367, 4.523335, 5.798228], [3.514499, 0.824988, 7.683377], [4.944942, 2.943584, 23.311768], [3.480364, 1.331949, 21.424653], [6.421336, 4.169058, 21.068242], [4.955684, 2.53881, 19.201724], [4.959563, 5.381925, 18.830773], [6.427109, 3.744942, 16.968654], [4.963325, 1.302554, 16.60505], [4.963184, 4.953145, 14.74584], [3.505571, 2.509127, 14.375185], [4.959079, 0.869009, 12.501309], [4.972316, 3.716502, 12.150117], [3.506894, 2.091501, 10.26027], [6.437834, 4.917828, 9.918305], [4.966285, 3.292434, 8.008274], [0.538507, 5.409062, 23.655995], [0.535164, 1.710969, 25.555048], [-0.943297, 4.218213, 25.877751], [6.383007, 2.956316, 27.97279], [0.533013, 5.741204, 27.951077], [-0.94509, 4.262824, 30.07166], [6.421993, 1.71831, 30.341826], [0.514962, 4.510525, 1.155902], [7.981018, 1.956602, 1.187128], [6.576528, 0.536603, 3.417411], [1.258471, 3.304131, 3.391137], [7.985505, 1.995183, 5.575618], [0.503657, 4.53113, 5.642044], [6.486753, 0.847605, 7.722204], [7.88262, 2.943093, 23.314717], [6.415516, 1.332318, 21.426602], [0.550834, 4.168616, 21.069845], [7.888784, 2.537762, 19.201148], [-0.911391, 5.381911, 18.831479], [0.558502, 3.7456, 16.973521], [7.900179, 1.303776, 16.601514], [-0.909944, 4.950422, 14.742833], [6.433044, 2.506597, 14.365839], [7.908111, 0.874799, 12.511], [-0.890765, 3.716296, 12.141006], [6.435969, 2.088451, 10.287319], [0.594295, 4.920574, 9.939405], [-0.878651, 3.324169, 8.057997]]}}, {"cell": "(10-11) twin boundary with one Re", "site": "in place of one Ti, 0.4 Å from site 3, with like sites only 2.87 Å apart, 8 neighbours at 2.57–2.84 Å and the next at 3.06", "energy_from_the_grain_eV": -0.412, "k_mesh": [4, 6, 1], "energy_eV": -218742.92418603742, "stress_GPa": [[1.8704, -0.4142, -1.3681], [-0.4142, 0.3328, 0.1372], [-1.3681, 0.1372, -0.0828]], "total_site_moment_bohr_magnetons": 0.0, "start_made_by": "relaxation in the learned potential PET-MAD", "start_angstrom": {"symbols": ["Ti", "Ti", "Ti", "Ti", "Ti", "Ti", "Ti", "Ti", "Ti", "Ti", "Ti", "Ti", "Ti", "Ti", "Ti", "Ti", "Ti", "Ti", "Ti", "Ti", "Ti", "Ti", "Ti", "Ti", "Ti", "Ti", "Ti", "Ti", "Ti", "Ti", "Ti", "Ti", "Ti", "Ti", "Ti", "Re", "Ti", "Ti", "Ti", "Ti", "Ti", "Ti", "Ti", "Ti", "Ti", "Ti", "Ti", "Ti", "Ti", "Ti", "Ti", "Ti", "Ti", "Ti", "Ti", "Ti", "Ti", "Ti", "Ti", "Ti", "Ti", "Ti", "Ti", "Ti", "Ti", "Ti", "Ti", "Ti", "Ti", "Ti", "Ti", "Ti", "Ti", "Ti", "Ti", "Ti", "Ti", "Ti", "Ti", "Ti", "Ti", "Ti", "Ti", "Ti"], "cell": [[8.8053, 0.0, 0.0], [-1.46755, 5.287906, 0.0], [-0.073378, 0.969449, 31.313173]], "positions": [[3.252618, 5.385245, 23.650326], [3.21728, 1.672674, 25.561546], [1.725677, 4.187042, 25.853681], [0.211343, 2.934819, 27.954442], [3.134855, 5.720121, 28.00485], [1.639511, 4.152295, 30.291389], [0.235505, 1.737737, 30.175691], [3.337148, 4.506923, 1.031725], [2.58297, 1.790309, 1.473214], [0.977302, 0.514964, 3.524555], [4.048258, 3.288091, 3.34673], [2.466224, 2.135928, 5.432991], [3.899193, 4.58325, 5.866076], [0.92666, 0.925621, 7.650877], [1.828185, 2.9229, 23.303856], [0.373459, 1.320151, 21.419165], [3.375137, 4.163062, 21.064301], [1.915401, 2.539906, 19.197406], [1.990158, 5.389851, 18.821277], [3.460647, 3.760569, 16.966417], [2.07337, 1.323065, 16.591847], [2.074645, 4.980165, 14.737676], [0.691101, 2.544325, 14.363984], [2.158043, 0.913117, 12.507896], [2.239193, 3.765374, 12.126144], [0.771888, 2.136323, 10.270227], [3.789218, 4.985724, 9.899722], [2.326288, 3.360075, 8.052219], [6.181561, 5.380006, 23.662126], [6.162182, 1.664307, 25.559512], [4.649797, 4.16028, 25.908226], [3.0808, 2.913435, 28.010241], [6.135247, 5.668217, 27.918195], [4.563079, 4.095228, 30.020346], [3.209002, 1.65073, 30.359014], [6.101377, 4.576091, 1.057584], [5.460669, 2.056568, 1.243305], [3.96029, 0.463562, 3.603761], [7.015608, 3.373006, 3.209256], [5.434223, 2.110217, 5.477502], [6.779486, 4.585474, 5.811085], [3.862526, 0.920002, 7.662505], [4.764702, 2.918576, 23.328491], [3.315255, 1.324504, 21.4206], [6.304154, 4.161062, 21.068758], [4.849902, 2.542365, 19.194489], [4.92333, 5.390083, 18.824616], [6.395273, 3.760658, 16.966912], [5.007805, 1.323676, 16.589453], [5.011007, 4.979971, 14.739538], [3.623911, 2.544823, 14.35869], [5.09423, 0.910623, 12.512808], [5.175341, 3.76646, 12.130785], [3.7129, 2.132751, 10.279734], [6.731444, 4.983474, 9.91173], [5.27254, 3.360441, 8.064204], [0.315782, 5.390143, 23.63229], [0.312951, 1.663109, 25.548479], [-1.188604, 4.162975, 25.850346], [6.130638, 2.878319, 28.015878], [0.228453, 5.676514, 28.022411], [-1.445908, 4.237815, 30.266282], [6.265355, 1.541458, 30.415404], [0.062992, 4.611209, 0.940216], [8.406356, 1.764767, 1.28584], [6.789554, 0.500005, 3.401805], [1.10919, 3.388319, 3.208801], [8.311309, 2.133095, 5.425869], [0.920636, 4.572156, 5.82668], [6.815833, 0.914175, 7.696112], [7.703101, 2.916437, 23.300774], [6.243298, 1.322389, 21.426306], [0.438864, 4.162953, 21.053103], [7.781748, 2.541676, 19.197925], [-0.949855, 5.389754, 18.820258], [0.525884, 3.75981, 16.970758], [7.941516, 1.32402, 16.591444], [-0.857945, 4.980594, 14.742397], [6.559858, 2.545348, 14.359957], [8.033887, 0.91252, 12.51662], [-0.6895, 3.764819, 12.135567], [6.65203, 2.134798, 10.293081], [0.852332, 4.988597, 9.894255], [-0.614148, 3.369824, 8.035477]]}, "relaxed_by_dft_angstrom": {"symbols": ["Ti", "Ti", "Ti", "Ti", "Ti", "Ti", "Ti", "Ti", "Ti", "Ti", "Ti", "Ti", "Ti", "Ti", "Ti", "Ti", "Ti", "Ti", "Ti", "Ti", "Ti", "Ti", "Ti", "Ti", "Ti", "Ti", "Ti", "Ti", "Ti", "Ti", "Ti", "Ti", "Ti", "Ti", "Ti", "Re", "Ti", "Ti", "Ti", "Ti", "Ti", "Ti", "Ti", "Ti", "Ti", "Ti", "Ti", "Ti", "Ti", "Ti", "Ti", "Ti", "Ti", "Ti", "Ti", "Ti", "Ti", "Ti", "Ti", "Ti", "Ti", "Ti", "Ti", "Ti", "Ti", "Ti", "Ti", "Ti", "Ti", "Ti", "Ti", "Ti", "Ti", "Ti", "Ti", "Ti", "Ti", "Ti", "Ti", "Ti", "Ti", "Ti", "Ti", "Ti"], "cell": [[8.8053, 0.0, 0.0], [-1.46755, 5.287906, 0.0], [-0.073378, 0.969449, 31.313173]], "positions": [[3.26542, 5.384468, 23.6595], [3.233902, 1.686078, 25.553764], [1.719126, 4.200439, 25.854837], [0.203297, 2.9377, 27.942106], [3.144571, 5.715783, 27.932361], [1.640777, 4.169232, 30.26577], [0.231734, 1.71975, 30.168978], [3.301794, 4.525984, 1.051784], [2.5563, 1.839587, 1.451166], [0.970138, 0.557202, 3.506163], [4.027074, 3.305365, 3.342145], [2.441009, 2.120245, 5.456567], [3.857811, 4.581996, 5.827661], [0.898279, 0.904913, 7.667266], [1.84821, 2.925619, 23.308606], [0.391961, 1.320083, 21.419756], [3.392405, 4.155429, 21.074725], [1.932136, 2.538099, 19.198278], [2.004163, 5.38302, 18.835569], [3.473959, 3.760232, 16.966517], [2.08058, 1.317418, 16.602051], [2.084768, 4.97978, 14.735248], [0.689574, 2.53763, 14.373681], [2.161843, 0.910194, 12.504778], [2.22905, 3.753706, 12.135017], [0.762552, 2.127388, 10.267441], [3.767342, 4.975205, 9.907677], [2.306664, 3.34971, 8.039436], [6.192439, 5.381073, 23.660517], [6.197034, 1.666245, 25.571977], [4.659935, 4.156134, 25.910245], [3.082879, 2.922577, 28.000775], [6.157724, 5.663779, 27.914943], [4.557127, 4.133333, 30.002747], [3.24855, 1.626853, 30.320833], [6.137909, 4.59598, 1.098], [5.431796, 2.09774, 1.216846], [3.924146, 0.503338, 3.593333], [7.013623, 3.401995, 3.201641], [5.394782, 2.106078, 5.482466], [6.755756, 4.56505, 5.772574], [3.834879, 0.896922, 7.674982], [4.790243, 2.916691, 23.332209], [3.33139, 1.320934, 21.427179], [6.324338, 4.153858, 21.075675], [4.866465, 2.540112, 19.195705], [4.937468, 5.383635, 18.832826], [6.409196, 3.759825, 16.965485], [5.013528, 1.31772, 16.600357], [5.020804, 4.979952, 14.737714], [3.624019, 2.538204, 14.368188], [5.095987, 0.909187, 12.506585], [5.165845, 3.756168, 12.138822], [3.705329, 2.131016, 10.271129], [6.706829, 4.965669, 9.921533], [5.244488, 3.348371, 8.052481], [0.326109, 5.390126, 23.632141], [0.339006, 1.666428, 25.549967], [-1.197853, 4.168736, 25.856515], [6.12032, 2.870066, 28.029711], [0.243544, 5.682151, 28.029427], [-1.449153, 4.232574, 30.288714], [6.289539, 1.536334, 30.41288], [0.137345, 4.614791, 0.979964], [8.400403, 1.789637, 1.28893], [6.761764, 0.544514, 3.375249], [1.091724, 3.389149, 3.269397], [8.30706, 2.097585, 5.435012], [0.881079, 4.57316, 5.801969], [6.787989, 0.899661, 7.696156], [7.72391, 2.911327, 23.306814], [6.258086, 1.316173, 21.424564], [0.456757, 4.158168, 21.060684], [7.798706, 2.540749, 19.199151], [-0.93756, 5.383277, 18.830098], [0.541091, 3.759922, 16.970515], [7.948661, 1.318894, 16.601761], [-0.849368, 4.979771, 14.741216], [6.558004, 2.537897, 14.368871], [8.035133, 0.911172, 12.51103], [-0.701793, 3.75534, 12.143683], [6.646164, 2.127135, 10.282536], [0.833913, 4.9721, 9.904997], [-0.637002, 3.356281, 8.019467]]}}, {"cell": "(10-11) twin boundary with one Re", "site": "in place of one Ti, 0.4 Å from site 1, with like sites only 2.94 Å apart, 8 neighbours at 2.61–2.80 Å and the next at 3.14", "energy_from_the_grain_eV": -0.314, "k_mesh": [4, 6, 1], "energy_eV": -218742.82889465184, "stress_GPa": [[2.2997, -0.4845, -1.3128], [-0.4845, 0.3028, 0.1677], [-1.3128, 0.1677, -0.2291]], "total_site_moment_bohr_magnetons": 0.0, "start_made_by": "relaxation in the learned potential PET-MAD", "start_angstrom": {"symbols": ["Ti", "Ti", "Ti", "Ti", "Ti", "Ti", "Ti", "Ti", "Ti", "Ti", "Ti", "Ti", "Ti", "Ti", "Ti", "Ti", "Ti", "Ti", "Ti", "Ti", "Ti", "Ti", "Ti", "Ti", "Ti", "Ti", "Ti", "Ti", "Ti", "Ti", "Ti", "Ti", "Re", "Ti", "Ti", "Ti", "Ti", "Ti", "Ti", "Ti", "Ti", "Ti", "Ti", "Ti", "Ti", "Ti", "Ti", "Ti", "Ti", "Ti", "Ti", "Ti", "Ti", "Ti", "Ti", "Ti", "Ti", "Ti", "Ti", "Ti", "Ti", "Ti", "Ti", "Ti", "Ti", "Ti", "Ti", "Ti", "Ti", "Ti", "Ti", "Ti", "Ti", "Ti", "Ti", "Ti", "Ti", "Ti", "Ti", "Ti", "Ti", "Ti", "Ti", "Ti"], "cell": [[8.8053, 0.0, 0.0], [-1.46755, 5.287906, 0.0], [-0.073378, 0.969449, 31.313173]], "positions": [[3.230449, 5.409497, 23.743382], [3.177873, 1.589589, 25.647868], [1.591347, 4.076965, 25.965988], [-0.416229, 2.814824, 28.000554], [3.30479, 5.583268, 27.810961], [1.059693, 4.412117, 29.987674], [0.938187, 1.602962, 30.292054], [3.97979, 4.625739, 1.137514], [2.504251, 2.054413, 1.080371], [0.998613, 0.589669, 3.408254], [3.922373, 3.349521, 3.356684], [2.424633, 2.113546, 5.495865], [3.857472, 4.613708, 5.801427], [0.905218, 0.89456, 7.707675], [1.956642, 2.879091, 23.381741], [0.383401, 1.319149, 21.503429], [3.361003, 4.142451, 21.106959], [1.923356, 2.516609, 19.225164], [2.006087, 5.364652, 18.845155], [3.464394, 3.738083, 16.980694], [2.076703, 1.302309, 16.616571], [2.082929, 4.961652, 14.759874], [0.69807, 2.523102, 14.38655], [2.166745, 0.894168, 12.530243], [2.240785, 3.742854, 12.156597], [0.782358, 2.120781, 10.291723], [3.780456, 4.961512, 9.932765], [2.323906, 3.361743, 8.046729], [6.13018, 5.384187, 23.588706], [6.370883, 1.525999, 25.744708], [4.54851, 3.92462, 25.689147], [2.59601, 2.836923, 28.244985], [6.073531, 5.635156, 27.90172], [3.996105, 4.315258, 30.1698], [3.955891, 1.552389, 30.345623], [6.888784, 4.608919, 1.091052], [5.460293, 2.054477, 1.136735], [3.921206, 0.596432, 3.403758], [6.862643, 3.359915, 3.341521], [5.354309, 2.114886, 5.491902], [6.795922, 4.613308, 5.798656], [3.839293, 0.895829, 7.711181], [4.801637, 2.908722, 23.197894], [3.297585, 1.285968, 21.444857], [6.350202, 4.143269, 21.037114], [4.839556, 2.525107, 19.226545], [4.91887, 5.370848, 18.811071], [6.409081, 3.735697, 16.997808], [5.010918, 1.30402, 16.613511], [5.018163, 4.959594, 14.766347], [3.629208, 2.523007, 14.380445], [5.104628, 0.893349, 12.531818], [5.178551, 3.742662, 12.159276], [3.718539, 2.12167, 10.294624], [6.714713, 4.960997, 9.933321], [5.260588, 3.363477, 8.045347], [0.310447, 5.283754, 23.721274], [0.311242, 1.765876, 25.366802], [-1.53477, 4.29645, 25.907953], [5.444854, 3.069963, 28.075802], [0.01274, 5.71933, 27.744519], [-1.819704, 4.356327, 30.043606], [6.804587, 1.545482, 30.189753], [1.018416, 4.585273, 1.090968], [8.353117, 2.051806, 1.124285], [6.862924, 0.599302, 3.423048], [0.996714, 3.345005, 3.334122], [8.298471, 2.115637, 5.490274], [0.927469, 4.614319, 5.787061], [6.776974, 0.898373, 7.704682], [7.609457, 2.909282, 23.352011], [6.259739, 1.283109, 21.390303], [0.442233, 4.148903, 21.082518], [7.800791, 2.516328, 19.20946], [-0.931301, 5.375176, 18.862853], [0.531162, 3.743583, 16.992863], [7.958578, 1.302674, 16.607619], [-0.849469, 4.958849, 14.758643], [6.564176, 2.523498, 14.38759], [8.037937, 0.893718, 12.53312], [-0.693415, 3.741432, 12.15647], [6.653148, 2.121374, 10.291543], [0.844628, 4.960987, 9.934167], [-0.607013, 3.362876, 8.043887]]}, "relaxed_by_dft_angstrom": {"symbols": ["Ti", "Ti", "Ti", "Ti", "Ti", "Ti", "Ti", "Ti", "Ti", "Ti", "Ti", "Ti", "Ti", "Ti", "Ti", "Ti", "Ti", "Ti", "Ti", "Ti", "Ti", "Ti", "Ti", "Ti", "Ti", "Ti", "Ti", "Ti", "Ti", "Ti", "Ti", "Ti", "Re", "Ti", "Ti", "Ti", "Ti", "Ti", "Ti", "Ti", "Ti", "Ti", "Ti", "Ti", "Ti", "Ti", "Ti", "Ti", "Ti", "Ti", "Ti", "Ti", "Ti", "Ti", "Ti", "Ti", "Ti", "Ti", "Ti", "Ti", "Ti", "Ti", "Ti", "Ti", "Ti", "Ti", "Ti", "Ti", "Ti", "Ti", "Ti", "Ti", "Ti", "Ti", "Ti", "Ti", "Ti", "Ti", "Ti", "Ti", "Ti", "Ti", "Ti", "Ti"], "cell": [[8.8053, 0.0, 0.0], [-1.46755, 5.287906, 0.0], [-0.073378, 0.969449, 31.313173]], "positions": [[3.234846, 5.428745, 23.758974], [3.175218, 1.616268, 25.680109], [1.592753, 4.130955, 25.91443], [-0.401658, 2.787687, 28.019478], [3.294386, 5.544218, 27.829731], [1.089407, 4.382868, 30.027479], [0.962464, 1.597238, 30.282184], [3.958419, 4.660097, 1.175167], [2.500223, 2.076191, 1.101596], [0.97402, 0.600253, 3.415765], [3.921241, 3.341944, 3.368227], [2.418804, 2.097199, 5.487952], [3.832288, 4.610739, 5.801078], [0.890943, 0.887545, 7.703439], [1.966641, 2.888663, 23.368701], [0.38815, 1.339988, 21.497859], [3.368689, 4.14917, 21.126188], [1.952501, 2.508612, 19.206786], [2.033933, 5.359893, 18.843926], [3.477113, 3.737421, 16.962824], [2.071022, 1.301341, 16.608183], [2.086216, 4.961794, 14.750868], [0.68866, 2.52, 14.390649], [2.154932, 0.897739, 12.518038], [2.22119, 3.741808, 12.156363], [0.766517, 2.121954, 10.280624], [3.762027, 4.959086, 9.927117], [2.302196, 3.359883, 8.036682], [6.132948, 5.411709, 23.584477], [6.381483, 1.534803, 25.784629], [4.582674, 3.945333, 25.702679], [2.594955, 2.833225, 28.222384], [6.093094, 5.585845, 27.915693], [4.00827, 4.286912, 30.180681], [3.918874, 1.539225, 30.353652], [6.869806, 4.638751, 1.116186], [5.458833, 2.082175, 1.113061], [3.906759, 0.607289, 3.404886], [6.857119, 3.349031, 3.34944], [5.348575, 2.099885, 5.488478], [6.772809, 4.607336, 5.792637], [3.825241, 0.88998, 7.709708], [4.844957, 2.916867, 23.199362], [3.313776, 1.296428, 21.429354], [6.383025, 4.135282, 21.05008], [4.856845, 2.540227, 19.228338], [4.928561, 5.369862, 18.803571], [6.42346, 3.735206, 16.983824], [5.008037, 1.301452, 16.621483], [5.014954, 4.964666, 14.756648], [3.623956, 2.519081, 14.374985], [5.096115, 0.894258, 12.515278], [5.163438, 3.741077, 12.158755], [3.699809, 2.123762, 10.288044], [6.695946, 4.960173, 9.932662], [5.240356, 3.361213, 8.038613], [0.336211, 5.297086, 23.656804], [0.319313, 1.749726, 25.422827], [-1.478831, 4.28011, 25.887879], [5.445283, 3.048753, 28.109516], [0.029096, 5.646812, 27.794163], [-1.778305, 4.362625, 30.028685], [6.785781, 1.528999, 30.169756], [0.993787, 4.619405, 1.132286], [8.361703, 2.076068, 1.116489], [6.839748, 0.606135, 3.426179], [0.986462, 3.342861, 3.355751], [8.291254, 2.098277, 5.485821], [0.90381, 4.609165, 5.791539], [6.765959, 0.890439, 7.70264], [7.635705, 2.937935, 23.360276], [6.292987, 1.275926, 21.377119], [0.461988, 4.153542, 21.047365], [7.81305, 2.521442, 19.186735], [-0.936473, 5.373762, 18.871699], [0.538289, 3.750509, 16.990174], [7.965464, 1.296122, 16.600965], [-0.847353, 4.957486, 14.741807], [6.54879, 2.520743, 14.384028], [8.029389, 0.896623, 12.523791], [-0.707845, 3.739078, 12.151058], [6.633815, 2.123499, 10.282823], [0.829064, 4.958631, 9.930649], [-0.630733, 3.361792, 8.038305]]}}, {"cell": "clean Σ7(0001) twist boundary", "k_mesh": [5, 5, 1], "energy_eV": -210364.32520815844, "stress_GPa": [[0.4088, 0.0046, 0.0438], [0.0046, 0.4026, -0.0083], [0.0438, -0.0083, -0.0734]], "total_site_moment_bohr_magnetons": 0.0, "start_made_by": "relaxation in the learned potential PET-MAD", "start_angstrom": {"symbols": ["Ti", "Ti", "Ti", "Ti", "Ti", "Ti", "Ti", "Ti", "Ti", "Ti", "Ti", "Ti", "Ti", "Ti", "Ti", "Ti", "Ti", "Ti", "Ti", "Ti", "Ti", "Ti", "Ti", "Ti", "Ti", "Ti", "Ti", "Ti", "Ti", "Ti", "Ti", "Ti", "Ti", "Ti", "Ti", "Ti", "Ti", "Ti", "Ti", "Ti", "Ti", "Ti", "Ti", "Ti", "Ti", "Ti", "Ti", "Ti", "Ti", "Ti", "Ti", "Ti", "Ti", "Ti", "Ti", "Ti", "Ti", "Ti", "Ti", "Ti", "Ti", "Ti", "Ti", "Ti", "Ti", "Ti", "Ti", "Ti", "Ti", "Ti", "Ti", "Ti", "Ti", "Ti", "Ti", "Ti", "Ti", "Ti", "Ti", "Ti", "Ti", "Ti", "Ti", "Ti"], "cell": [[7.33775, 2.541871, 0.0], [1.46755, 7.625613, 0.0], [-0.807153, 4.109358, 27.962689]], "positions": [[0.026623, 4.550749, 22.176398], [5.825414, 6.242931, 24.492771], [1.443164, 7.153359, 22.154396], [-0.039264, 6.23098, 24.472934], [2.839313, 9.519885, 22.172895], [1.373653, 8.772107, 24.494245], [2.772875, 4.527202, 22.146873], [2.87773, 11.276286, 24.491378], [4.385766, 6.988224, 22.151148], [2.867953, 6.221687, 24.470263], [5.801226, 9.612466, 22.259482], [4.328165, 8.735731, 24.47146], [7.204472, 12.22364, 22.175711], [5.783534, 11.327519, 24.471704], [-0.05712, 4.52746, 26.816563], [8.087363, 9.731562, 1.180415], [1.414667, 7.071048, 26.822029], [0.752149, 2.10999, 1.174958], [2.874695, 9.606024, 26.821847], [2.220345, 4.650887, 1.187647], [4.339095, 12.153985, 26.8162], [3.68633, 7.198532, 1.180938], [4.343913, 7.060491, 26.81604], [3.691148, 2.105037, 1.180778], [5.809898, 9.608135, 26.809331], [5.155548, 4.652999, 1.175131], [7.278094, 12.149033, 26.82202], [6.615577, 7.187975, 1.174949], [2.20483, 8.016091, 3.504207], [8.003621, 9.708273, 5.82058], [2.246709, 2.931503, 3.525274], [0.825771, 2.035382, 5.821267], [3.702078, 5.523291, 3.525518], [2.229017, 4.646557, 5.737496], [5.16229, 8.037336, 3.526715], [3.644477, 7.270799, 5.84583], [5.152513, 2.982736, 3.5056], [5.257368, 9.73182, 5.850105], [6.65659, 5.486916, 3.502733], [5.19093, 4.739137, 5.824083], [8.069507, 8.028043, 3.524044], [6.587079, 7.105664, 5.842582], [1.187914, 5.883676, 19.805427], [6.852117, 8.249996, 17.506863], [4.00826, 4.930708, 19.802612], [2.271343, 4.645324, 17.484077], [0.864103, 8.848567, 19.831449], [6.462654, 11.196822, 17.506618], [3.422934, 7.851151, 19.801925], [1.804136, 7.528878, 17.486944], [6.150036, 6.64869, 19.827175], [4.536603, 6.490963, 17.485551], [3.073543, 10.793614, 19.823926], [-0.062819, 2.831692, 17.508059], [5.809677, 9.610839, 19.71884], [4.107738, 9.386911, 17.505388], [1.18703, 5.976793, 15.156475], [6.843214, 8.282229, 12.840503], [3.912207, 4.888755, 15.156302], [2.230226, 4.648986, 12.827987], [8.110665, 11.428146, 15.162122], [6.428339, 11.178031, 12.840684], [3.492051, 7.798444, 15.161759], [1.814521, 7.558761, 12.834696], [6.215722, 6.700261, 15.162282], [4.538192, 6.460579, 12.835219], [1.601905, 3.080992, 15.156294], [-0.080422, 2.830876, 12.834856], [5.800017, 9.610037, 15.168991], [4.118037, 9.370268, 12.840676], [1.178126, 6.009026, 10.490115], [6.842329, 8.375347, 8.191551], [3.922505, 4.872112, 10.49159], [2.220566, 4.648183, 8.278138], [8.093062, 11.42733, 10.488919], [4.9567, 3.465408, 8.173052], [3.493641, 7.768059, 10.511427], [1.880207, 7.610332, 8.169803], [6.226108, 6.730145, 10.510034], [4.607309, 6.407872, 8.195053], [1.567589, 3.0622, 10.49036], [7.16614, 5.410455, 8.165529], [5.7589, 9.613698, 10.512901], [4.021983, 9.328314, 8.194366]]}, "relaxed_by_dft_angstrom": {"symbols": ["Ti", "Ti", "Ti", "Ti", "Ti", "Ti", "Ti", "Ti", "Ti", "Ti", "Ti", "Ti", "Ti", "Ti", "Ti", "Ti", "Ti", "Ti", "Ti", "Ti", "Ti", "Ti", "Ti", "Ti", "Ti", "Ti", "Ti", "Ti", "Ti", "Ti", "Ti", "Ti", "Ti", "Ti", "Ti", "Ti", "Ti", "Ti", "Ti", "Ti", "Ti", "Ti", "Ti", "Ti", "Ti", "Ti", "Ti", "Ti", "Ti", "Ti", "Ti", "Ti", "Ti", "Ti", "Ti", "Ti", "Ti", "Ti", "Ti", "Ti", "Ti", "Ti", "Ti", "Ti", "Ti", "Ti", "Ti", "Ti", "Ti", "Ti", "Ti", "Ti", "Ti", "Ti", "Ti", "Ti", "Ti", "Ti", "Ti", "Ti", "Ti", "Ti", "Ti", "Ti"], "cell": [[7.33775, 2.541871, 0.0], [1.46755, 7.625613, 0.0], [-0.807153, 4.109358, 27.962689]], "positions": [[0.007538, 4.531087, 22.194856], [5.830472, 6.239214, 24.503041], [1.451933, 7.139139, 22.212168], [-0.025719, 6.205534, 24.46635], [2.840224, 9.545436, 22.193443], [1.378052, 8.770845, 24.504069], [2.784829, 4.533236, 22.210653], [2.882158, 11.272352, 24.502992], [4.376082, 6.989799, 22.211891], [2.869798, 6.218972, 24.490351], [5.806058, 9.609981, 22.290383], [4.308313, 8.737464, 24.465899], [7.233891, 12.211301, 22.194242], [5.804477, 11.345759, 24.466899], [-0.050602, 4.526741, 26.825124], [8.080845, 9.732282, 1.171854], [1.408092, 7.073894, 26.839852], [0.749481, 2.105907, 1.159146], [2.868053, 9.599207, 26.83786], [2.221505, 4.652288, 1.194995], [4.342495, 12.149384, 26.834923], [3.684075, 7.195319, 1.170644], [4.346168, 7.063703, 26.826334], [3.687748, 2.109639, 1.162055], [5.808738, 9.606734, 26.801983], [5.16219, 4.659815, 1.159118], [7.280762, 12.153115, 26.837832], [6.622151, 7.185128, 1.157126], [2.199771, 8.019809, 3.493937], [8.022705, 9.727936, 5.802122], [2.225766, 2.913264, 3.530079], [0.796352, 2.047722, 5.802736], [3.72193, 5.521559, 3.531079], [2.224185, 4.649041, 5.706595], [5.160445, 8.040051, 3.506627], [3.654161, 7.269223, 5.785087], [5.148085, 2.986671, 3.493986], [5.245414, 9.725786, 5.786325], [6.652191, 5.488178, 3.492909], [5.190019, 4.713587, 5.803535], [8.055962, 8.053489, 3.530628], [6.578311, 7.119883, 5.78481], [1.196551, 5.907739, 19.784879], [6.871194, 8.244237, 17.512423], [3.976363, 4.930169, 19.78408], [2.26679, 4.645786, 17.474254], [0.855242, 8.858607, 19.767669], [6.449977, 11.221532, 17.511423], [3.433357, 7.825809, 19.783466], [1.798564, 7.526868, 17.47533], [6.159613, 6.646559, 19.766432], [4.530526, 6.489388, 17.475281], [3.060123, 10.783664, 19.766154], [-0.06554, 2.829856, 17.487971], [5.804268, 9.610326, 19.68794], [4.085717, 9.368309, 17.511972], [1.190667, 5.967999, 15.140462], [6.839576, 8.291023, 12.856516], [3.911244, 4.893536, 15.140491], [2.229669, 4.650717, 12.820639], [8.1058, 11.425136, 15.143399], [6.421177, 11.177827, 12.858508], [3.485732, 7.800195, 15.153199], [1.815423, 7.554941, 12.844989], [6.21482, 6.704081, 15.151989], [4.544511, 6.458828, 12.843779], [1.609066, 3.081195, 15.13847], [-0.075557, 2.833887, 12.853579], [5.800575, 9.608305, 15.176339], [4.118999, 9.365486, 12.856487], [1.159049, 6.014785, 10.484555], [6.833692, 8.351283, 8.212099], [3.944527, 4.890713, 10.485006], [2.225975, 4.648697, 8.309038], [8.095783, 11.429166, 10.509007], [4.970121, 3.475358, 8.230824], [3.499718, 7.769634, 10.521697], [1.87063, 7.612464, 8.230546], [6.23168, 6.732154, 10.521648], [4.596886, 6.433213, 8.213512], [1.580266, 3.03749, 10.485555], [7.175001, 5.400415, 8.229309], [5.763454, 9.613237, 10.522724], [4.05388, 9.328853, 8.212898]]}}, {"cell": "Σ7(0001) twist boundary with one Re", "site": "in place of one Ti, 0.2 Å from site 2, with like sites only 2.93 Å apart, 12 neighbours at 2.59–3.28 Å and the next at 3.75", "energy_from_the_grain_eV": -0.429, "k_mesh": [5, 5, 1], "energy_eV": -218741.1214415987, "stress_GPa": [[0.825, -0.2981, 0.2833], [-0.2981, 0.8205, -0.1185], [0.2833, -0.1185, 0.3626]], "total_site_moment_bohr_magnetons": 0.0, "start_made_by": "relaxation in the learned potential PET-MAD", "start_angstrom": {"symbols": ["Ti", "Ti", "Ti", "Ti", "Ti", "Ti", "Ti", "Ti", "Ti", "Ti", "Ti", "Ti", "Ti", "Ti", "Ti", "Ti", "Ti", "Ti", "Ti", "Ti", "Ti", "Ti", "Ti", "Ti", "Ti", "Ti", "Ti", "Ti", "Ti", "Ti", "Ti", "Ti", "Ti", "Ti", "Ti", "Ti", "Ti", "Ti", "Ti", "Ti", "Ti", "Ti", "Ti", "Ti", "Ti", "Ti", "Ti", "Ti", "Ti", "Ti", "Ti", "Ti", "Ti", "Ti", "Ti", "Ti", "Ti", "Ti", "Ti", "Ti", "Ti", "Ti", "Ti", "Ti", "Ti", "Ti", "Ti", "Ti", "Ti", "Ti", "Ti", "Ti", "Ti", "Ti", "Ti", "Re", "Ti", "Ti", "Ti", "Ti", "Ti", "Ti", "Ti", "Ti"], "cell": [[7.33775, 2.541871, 0.0], [1.46755, 7.625613, 0.0], [-0.807153, 4.109358, 27.962689]], "positions": [[0.020757, 4.516619, 22.186172], [5.856171, 6.230418, 24.508871], [1.480951, 7.139814, 22.200607], [0.008438, 6.19279, 24.470516], [2.866482, 9.540401, 22.208638], [1.40621, 8.759542, 24.511267], [2.805552, 4.519857, 22.240735], [2.906802, 11.262365, 24.520001], [4.390605, 6.9906, 22.208482], [2.897722, 6.211944, 24.500575], [5.834485, 9.600671, 22.296519], [4.341816, 8.729194, 24.480907], [7.246359, 12.209829, 22.207073], [5.833223, 11.332724, 24.479402], [-0.005864, 4.507389, 26.835327], [8.134747, 9.709831, 1.174774], [1.450997, 7.054188, 26.847528], [0.808601, 2.081876, 1.175437], [2.915559, 9.579929, 26.852797], [2.293062, 4.632509, 1.209659], [4.387948, 12.129915, 26.851511], [3.746182, 7.162028, 1.198237], [4.387527, 7.044253, 26.838143], [3.746407, 2.078314, 1.184029], [5.854101, 9.583248, 26.814992], [5.219235, 4.630205, 1.19471], [7.325961, 12.133303, 26.8503], [6.678389, 7.151581, 1.170093], [2.283467, 7.967165, 3.505622], [8.105661, 9.649862, 5.743206], [2.295629, 2.8876, 3.531888], [0.940702, 2.016344, 5.80015], [3.825313, 5.489091, 3.578967], [2.289468, 4.631236, 5.715259], [5.215331, 8.026895, 3.538532], [3.762849, 7.240735, 5.853163], [5.213588, 2.946548, 3.520044], [5.341643, 9.742914, 5.885555], [6.709278, 5.429162, 3.507244], [5.321673, 4.58526, 5.973969], [8.135071, 8.002715, 3.520289], [6.657815, 7.067261, 5.738862], [1.146861, 5.944573, 19.769414], [6.813681, 8.295776, 17.504996], [3.937812, 4.975105, 19.793725], [2.210214, 4.689375, 17.479007], [0.822198, 8.893996, 19.758829], [6.396084, 11.268469, 17.513378], [3.398236, 7.855361, 19.789805], [1.747514, 7.573775, 17.468097], [6.131374, 6.695202, 19.751366], [4.476968, 6.534466, 17.472521], [3.019441, 10.821265, 19.789645], [-0.118717, 2.873383, 17.484807], [5.757437, 9.653144, 19.687977], [4.030966, 9.415019, 17.512514], [1.126906, 6.034091, 15.127559], [6.762451, 8.364765, 12.834337], [3.844379, 4.946155, 15.153248], [2.128913, 4.709725, 12.829042], [8.040195, 11.480301, 15.129574], [6.351663, 11.223361, 12.849023], [3.417162, 7.86158, 15.147255], [1.745367, 7.620602, 12.809512], [6.160384, 6.761583, 15.141698], [4.466334, 6.523592, 12.865578], [1.544369, 3.131941, 15.139878], [-0.158721, 2.877243, 12.838895], [5.731901, 9.659039, 15.16068], [4.068755, 9.419383, 12.839544], [1.107083, 6.018561, 10.457643], [6.816, 8.281881, 8.161061], [3.863157, 4.949757, 10.589361], [2.365275, 4.458288, 8.326391], [7.959693, 11.526432, 10.431755], [4.968797, 3.353065, 8.245734], [3.433891, 7.813832, 10.523713], [1.788581, 7.578226, 8.207099], [6.158365, 6.813506, 10.525311], [4.60365, 6.246563, 8.289796], [1.488833, 3.060197, 10.509117], [7.23413, 5.38764, 8.206389], [5.710113, 9.74866, 10.402417], [4.029295, 9.207591, 8.207204]]}, "relaxed_by_dft_angstrom": {"symbols": ["Ti", "Ti", "Ti", "Ti", "Ti", "Ti", "Ti", "Ti", "Ti", "Ti", "Ti", "Ti", "Ti", "Ti", "Ti", "Ti", "Ti", "Ti", "Ti", "Ti", "Ti", "Ti", "Ti", "Ti", "Ti", "Ti", "Ti", "Ti", "Ti", "Ti", "Ti", "Ti", "Ti", "Ti", "Ti", "Ti", "Ti", "Ti", "Ti", "Ti", "Ti", "Ti", "Ti", "Ti", "Ti", "Ti", "Ti", "Ti", "Ti", "Ti", "Ti", "Ti", "Ti", "Ti", "Ti", "Ti", "Ti", "Ti", "Ti", "Ti", "Ti", "Ti", "Ti", "Ti", "Ti", "Ti", "Ti", "Ti", "Ti", "Ti", "Ti", "Ti", "Ti", "Ti", "Ti", "Re", "Ti", "Ti", "Ti", "Ti", "Ti", "Ti", "Ti", "Ti"], "cell": [[7.33775, 2.541871, 0.0], [1.46755, 7.625613, 0.0], [-0.807153, 4.109358, 27.962689]], "positions": [[0.03415, 4.514138, 22.184208], [5.870597, 6.222478, 24.50796], [1.492383, 7.131762, 22.208595], [0.017622, 6.188182, 24.475052], [2.885415, 9.537223, 22.215703], [1.419793, 8.7521, 24.509362], [2.822171, 4.521559, 22.23909], [2.91986, 11.260333, 24.521496], [4.402601, 6.991406, 22.216278], [2.910385, 6.210812, 24.49832], [5.847724, 9.595578, 22.295414], [4.358415, 8.723981, 24.484033], [7.265336, 12.201142, 22.201108], [5.846283, 11.326604, 24.475204], [0.001539, 4.502989, 26.841845], [8.143901, 9.705285, 1.181225], [1.462076, 7.050218, 26.854092], [0.817943, 2.085094, 1.178658], [2.927268, 9.578372, 26.85748], [2.304674, 4.628993, 1.209859], [4.396963, 12.128947, 26.856373], [3.759234, 7.159404, 1.196413], [4.399026, 7.041064, 26.849276], [3.752484, 2.077176, 1.192358], [5.863284, 9.582366, 26.821289], [5.2263, 4.623831, 1.195761], [7.334904, 12.13003, 26.851604], [6.685502, 7.149138, 1.173512], [2.300412, 7.979385, 3.502526], [8.123458, 9.656252, 5.755529], [2.316032, 2.900072, 3.542353], [0.937504, 2.018837, 5.801467], [3.827849, 5.490525, 3.589019], [2.330515, 4.610455, 5.753854], [5.231746, 8.043599, 3.549853], [3.763162, 7.251637, 5.831068], [5.222376, 2.957148, 3.54048], [5.361059, 9.727535, 5.922025], [6.713898, 5.43118, 3.510774], [5.306636, 4.618558, 5.98424], [8.163526, 7.991019, 3.530132], [6.683593, 7.080581, 5.751998], [1.135026, 5.943428, 19.771715], [6.810475, 8.292614, 17.499646], [3.927359, 4.966591, 19.788877], [2.205376, 4.678886, 17.480094], [0.805906, 8.894385, 19.74784], [6.39396, 11.256069, 17.506272], [3.39191, 7.851505, 19.795476], [1.750272, 7.566594, 17.468173], [6.123533, 6.692161, 19.756451], [4.475246, 6.526, 17.472647], [3.007966, 10.818217, 19.787399], [-0.113435, 2.867819, 17.485989], [5.749738, 9.64959, 19.690309], [4.032939, 9.409388, 17.509931], [1.132178, 6.01859, 15.12851], [6.775109, 8.336012, 12.832861], [3.84784, 4.931518, 15.151515], [2.145023, 4.699387, 12.819296], [8.043864, 11.462035, 15.132704], [6.358565, 11.216466, 12.827483], [3.419476, 7.849187, 15.143358], [1.74469, 7.607385, 12.802629], [6.159063, 6.746422, 15.141409], [4.47166, 6.508861, 12.855465], [1.546693, 3.117543, 15.132742], [-0.16632, 2.868879, 12.831095], [5.730793, 9.645051, 15.15468], [4.063899, 9.406212, 12.828071], [1.088706, 6.042663, 10.452854], [6.798987, 8.310357, 8.14], [3.877726, 4.930252, 10.571792], [2.248842, 4.564287, 8.325948], [7.967391, 11.50829, 10.449013], [4.878778, 3.330899, 8.189925], [3.405359, 7.790476, 10.492222], [1.763818, 7.60535, 8.187567], [6.141912, 6.814976, 10.51588], [4.574511, 6.32114, 8.261909], [1.459757, 3.087028, 10.518584], [7.163774, 5.406155, 8.178844], [5.714895, 9.719449, 10.4386], [3.960044, 9.309485, 8.232285]]}}, {"cell": "Σ7(0001) twist boundary with one Re", "site": "in place of one Ti, 0.3 Å from site 3, with like sites only 2.95 Å apart, 11 neighbours at 2.59–3.11 Å and the next at 3.37", "energy_from_the_grain_eV": -0.362, "k_mesh": [5, 5, 1], "energy_eV": -218741.05647578274, "stress_GPa": [[0.6817, -0.3157, -0.1043], [-0.3157, 0.97, -0.2838], [-0.1043, -0.2838, 0.2744]], "total_site_moment_bohr_magnetons": 0.0, "start_made_by": "relaxation in the learned potential PET-MAD", "start_angstrom": {"symbols": ["Ti", "Ti", "Ti", "Ti", "Ti", "Ti", "Ti", "Ti", "Ti", "Ti", "Ti", "Ti", "Ti", "Ti", "Ti", "Ti", "Ti", "Ti", "Ti", "Ti", "Ti", "Ti", "Ti", "Ti", "Ti", "Ti", "Ti", "Ti", "Ti", "Ti", "Ti", "Ti", "Ti", "Ti", "Ti", "Ti", "Ti", "Ti", "Ti", "Ti", "Ti", "Ti", "Ti", "Ti", "Ti", "Ti", "Ti", "Ti", "Ti", "Ti", "Ti", "Ti", "Ti", "Ti", "Ti", "Ti", "Ti", "Ti", "Ti", "Ti", "Ti", "Ti", "Ti", "Ti", "Ti", "Ti", "Ti", "Ti", "Ti", "Ti", "Ti", "Re", "Ti", "Ti", "Ti", "Ti", "Ti", "Ti", "Ti", "Ti", "Ti", "Ti", "Ti", "Ti"], "cell": [[7.33775, 2.541871, 0.0], [1.46755, 7.625613, 0.0], [-0.807153, 4.109358, 27.962689]], "positions": [[-0.010764, 4.496704, 22.191277], [5.800358, 6.203383, 24.505156], [1.436532, 7.118822, 22.225524], [-0.047433, 6.163049, 24.469939], [2.819683, 9.52735, 22.190505], [1.352221, 8.73408, 24.515055], [2.779715, 4.50064, 22.236786], [2.852786, 11.234427, 24.515351], [4.354764, 6.95767, 22.190473], [2.847015, 6.182533, 24.500327], [5.785864, 9.572216, 22.29629], [4.280908, 8.69721, 24.473816], [7.201802, 12.179274, 22.216603], [5.778467, 11.297531, 24.483455], [-0.080954, 4.467256, 26.834106], [8.04496, 9.654584, 1.191344], [1.37928, 7.013943, 26.849352], [0.710711, 2.032528, 1.171262], [2.843614, 9.542506, 26.847372], [2.186318, 4.577982, 1.201961], [4.313849, 12.093805, 26.85092], [3.650353, 7.125917, 1.180999], [4.316909, 7.009589, 26.836705], [3.658769, 2.041737, 1.177067], [5.781638, 9.549128, 26.815276], [5.139622, 4.586983, 1.176617], [7.250921, 12.097494, 26.847046], [6.591379, 7.110997, 1.183422], [2.147793, 7.937933, 3.498566], [8.017063, 9.593338, 5.894747], [2.185467, 2.798288, 3.540349], [0.7351, 1.931066, 5.828814], [3.686783, 5.402063, 3.528927], [2.164675, 4.50717, 5.692898], [5.135404, 7.952037, 3.522044], [3.60271, 7.105243, 5.725355], [5.12882, 2.898099, 3.530893], [5.188581, 9.647011, 5.765684], [6.618428, 5.426002, 3.535848], [5.159156, 4.642201, 5.831697], [8.027545, 7.972786, 3.538067], [6.520871, 7.100003, 5.911451], [1.189397, 5.952667, 19.776667], [6.868059, 8.313269, 17.511511], [3.962028, 4.987294, 19.799815], [2.262478, 4.710275, 17.476113], [0.865741, 8.912884, 19.78621], [6.450547, 11.297179, 17.516203], [3.437103, 7.880647, 19.773242], [1.792363, 7.593733, 17.477317], [6.157208, 6.704643, 19.742172], [4.523772, 6.554924, 17.468494], [3.060965, 10.821566, 19.774449], [-0.063902, 2.892325, 17.488599], [5.80623, 9.672043, 19.689135], [4.088478, 9.436575, 17.505984], [1.197888, 6.050707, 15.128449], [6.85591, 8.381043, 12.851245], [3.909981, 4.978796, 15.136282], [2.24906, 4.768965, 12.791948], [8.111334, 11.511787, 15.142571], [6.42388, 11.280029, 12.856147], [3.486144, 7.886517, 15.14894], [1.81164, 7.639899, 12.836772], [6.215493, 6.786243, 15.148022], [4.569295, 6.544113, 12.833639], [1.616691, 3.175036, 15.128471], [-0.059286, 2.939706, 12.854806], [5.806446, 9.694118, 15.181367], [4.121416, 9.457484, 12.860767], [1.10722, 6.147591, 10.391782], [7.096077, 8.2483, 8.209374], [3.99833, 4.981164, 10.465596], [2.381796, 4.693831, 8.263958], [8.142916, 11.570385, 10.529303], [5.174236, 3.312559, 8.258702], [3.482661, 7.834202, 10.540423], [2.029408, 7.657837, 8.199968], [6.240354, 6.889401, 10.489516], [4.711606, 6.478289, 8.182323], [1.643119, 3.13785, 10.482494], [7.343015, 5.493529, 8.273368], [5.794664, 9.694255, 10.574246], [4.263466, 9.298369, 8.289218]]}, "relaxed_by_dft_angstrom": {"symbols": ["Ti", "Ti", "Ti", "Ti", "Ti", "Ti", "Ti", "Ti", "Ti", "Ti", "Ti", "Ti", "Ti", "Ti", "Ti", "Ti", "Ti", "Ti", "Ti", "Ti", "Ti", "Ti", "Ti", "Ti", "Ti", "Ti", "Ti", "Ti", "Ti", "Ti", "Ti", "Ti", "Ti", "Ti", "Ti", "Ti", "Ti", "Ti", "Ti", "Ti", "Ti", "Ti", "Ti", "Ti", "Ti", "Ti", "Ti", "Ti", "Ti", "Ti", "Ti", "Ti", "Ti", "Ti", "Ti", "Ti", "Ti", "Ti", "Ti", "Ti", "Ti", "Ti", "Ti", "Ti", "Ti", "Ti", "Ti", "Ti", "Ti", "Ti", "Ti", "Re", "Ti", "Ti", "Ti", "Ti", "Ti", "Ti", "Ti", "Ti", "Ti", "Ti", "Ti", "Ti"], "cell": [[7.33775, 2.541871, 0.0], [1.46755, 7.625613, 0.0], [-0.807153, 4.109358, 27.962689]], "positions": [[-0.01366, 4.491833, 22.1935], [5.800628, 6.197202, 24.501999], [1.435707, 7.105154, 22.231253], [-0.048917, 6.1594, 24.475004], [2.819647, 9.522101, 22.193839], [1.356956, 8.726309, 24.51507], [2.779086, 4.495081, 22.232645], [2.852233, 11.229611, 24.516686], [4.351915, 6.95575, 22.20063], [2.852596, 6.178341, 24.497554], [5.785415, 9.566539, 22.296975], [4.284161, 8.695653, 24.479578], [7.202587, 12.168351, 22.213467], [5.777851, 11.291451, 24.483422], [-0.086596, 4.462458, 26.840393], [8.041296, 9.648029, 1.188741], [1.377285, 7.006683, 26.852091], [0.703717, 2.031392, 1.181571], [2.842179, 9.541491, 26.854572], [2.17552, 4.568675, 1.194984], [4.310773, 12.089648, 26.856476], [3.643823, 7.128427, 1.189918], [4.31514, 7.007883, 26.842252], [3.657499, 2.04097, 1.184505], [5.780727, 9.548661, 26.826254], [5.138167, 4.577702, 1.178722], [7.245237, 12.09411, 26.849826], [6.582625, 7.109, 1.193335], [2.126089, 7.930443, 3.506932], [7.982216, 9.578058, 5.898997], [2.180883, 2.802547, 3.547153], [0.717495, 1.922878, 5.832221], [3.670116, 5.395358, 3.513406], [2.16045, 4.52563, 5.700623], [5.140843, 7.964677, 3.540654], [3.602115, 7.102452, 5.726602], [5.11796, 2.890901, 3.546494], [5.166603, 9.629227, 5.806099], [6.599753, 5.431535, 3.546775], [5.134563, 4.633496, 5.819092], [8.026695, 7.96595, 3.542521], [6.542543, 7.066534, 5.93981], [1.190348, 5.965601, 19.778796], [6.869987, 8.314975, 17.50889], [3.966118, 4.991294, 19.801856], [2.267818, 4.712391, 17.476916], [0.861302, 8.918824, 19.774764], [6.453805, 11.291831, 17.511093], [3.441227, 7.88948, 19.775725], [1.798907, 7.596074, 17.476907], [6.161278, 6.712031, 19.747072], [4.530511, 6.554403, 17.466861], [3.05837, 10.832343, 19.778696], [-0.056608, 2.892519, 17.491112], [5.805814, 9.678201, 19.693065], [4.094417, 9.439605, 17.507307], [1.207127, 6.043031, 15.131544], [6.865167, 8.38174, 12.834084], [3.916485, 4.970005, 15.134033], [2.261103, 4.759336, 12.784856], [8.11728, 11.505491, 15.135716], [6.439226, 11.275825, 12.847094], [3.492465, 7.879533, 15.148987], [1.81999, 7.635782, 12.829452], [6.223301, 6.780805, 15.146703], [4.574057, 6.542455, 12.826972], [1.623065, 3.168654, 15.12993], [-0.052517, 2.932587, 12.84726], [5.814112, 9.688383, 15.176636], [4.130391, 9.451001, 12.859694], [1.142052, 6.144202, 10.414811], [7.112389, 8.242256, 8.176217], [4.008364, 4.997534, 10.44027], [2.374564, 4.705137, 8.259402], [8.148971, 11.565365, 10.508617], [5.16765, 3.33985, 8.226466], [3.501871, 7.851539, 10.541785], [2.036338, 7.694672, 8.167843], [6.243445, 6.894879, 10.506145], [4.716573, 6.505147, 8.168955], [1.635482, 3.168611, 10.472757], [7.338509, 5.49858, 8.245871], [5.805101, 9.717113, 10.582745], [4.225137, 9.337935, 8.288405]]}}, {"cell": "Σ7(0001) twist boundary with one Re", "site": "in place of one Ti, 0.4 Å from site 3, with like sites only 2.95 Å apart, 11 neighbours at 2.67–3.15 Å and the next at 3.43", "energy_from_the_grain_eV": -0.359, "k_mesh": [5, 5, 1], "energy_eV": -218741.05486733906, "stress_GPa": [[0.4643, -0.0424, 0.4717], [-0.0424, 1.189, -0.0039], [0.4717, -0.0039, 0.1648]], "total_site_moment_bohr_magnetons": 0.0, "start_made_by": "relaxation in the learned potential PET-MAD", "start_angstrom": {"symbols": ["Ti", "Ti", "Ti", "Ti", "Ti", "Ti", "Ti", "Ti", "Ti", "Ti", "Ti", "Ti", "Ti", "Ti", "Ti", "Ti", "Ti", "Ti", "Ti", "Ti", "Ti", "Ti", "Ti", "Ti", "Ti", "Ti", "Ti", "Ti", "Ti", "Ti", "Ti", "Re", "Ti", "Ti", "Ti", "Ti", "Ti", "Ti", "Ti", "Ti", "Ti", "Ti", "Ti", "Ti", "Ti", "Ti", "Ti", "Ti", "Ti", "Ti", "Ti", "Ti", "Ti", "Ti", "Ti", "Ti", "Ti", "Ti", "Ti", "Ti", "Ti", "Ti", "Ti", "Ti", "Ti", "Ti", "Ti", "Ti", "Ti", "Ti", "Ti", "Ti", "Ti", "Ti", "Ti", "Ti", "Ti", "Ti", "Ti", "Ti", "Ti", "Ti", "Ti", "Ti"], "cell": [[7.33775, 2.541871, 0.0], [1.46755, 7.625613, 0.0], [-0.807153, 4.109358, 27.962689]], "positions": [[0.095517, 4.476226, 22.179931], [5.992231, 6.195097, 24.52381], [1.578554, 7.107484, 22.16881], [0.146609, 6.164315, 24.474767], [2.999368, 9.495659, 22.23957], [1.543993, 8.72497, 24.506936], [2.900264, 4.491759, 22.260909], [3.04338, 11.236342, 24.524034], [4.480191, 7.000435, 22.248854], [3.02624, 6.190985, 24.503851], [5.962295, 9.582688, 22.298536], [4.497233, 8.712827, 24.496361], [7.369531, 12.19686, 22.20835], [5.975899, 11.319581, 24.476328], [0.164377, 4.48962, 26.827652], [8.333614, 9.671244, 1.17776], [1.627082, 7.030423, 26.860802], [1.016825, 2.089635, 1.180217], [3.087294, 9.54447, 26.859681], [2.518565, 4.601388, 1.254888], [4.573237, 12.108127, 26.850572], [3.963704, 7.139996, 1.164049], [4.565749, 7.016907, 26.849574], [3.930913, 2.068573, 1.186878], [6.028045, 9.569068, 26.824383], [5.446883, 4.63476, 1.188678], [7.517978, 12.1012, 26.865583], [6.905538, 7.136967, 1.181761], [2.532766, 8.014795, 3.389864], [8.47663, 10.009749, 5.661906], [2.51493, 2.787283, 3.66803], [1.040404, 2.456495, 5.837534], [4.048905, 5.530312, 3.55204], [2.682748, 4.758961, 5.846206], [5.541221, 8.003802, 3.501421], [3.959227, 7.68634, 5.68408], [5.407005, 2.950586, 3.484534], [5.61805, 9.847542, 5.855978], [6.998354, 5.393095, 3.592104], [5.465437, 4.806555, 5.825418], [8.417977, 8.011525, 3.577061], [7.021308, 7.270379, 5.820394], [1.047831, 5.896971, 19.753513], [6.68994, 8.245381, 17.500006], [3.863839, 4.920438, 19.769494], [2.097898, 4.622855, 17.489503], [0.731518, 8.820084, 19.722904], [6.278551, 11.204048, 17.511739], [3.334096, 7.768472, 19.814009], [1.641876, 7.509939, 17.461801], [6.080905, 6.649716, 19.769107], [4.368461, 6.470912, 17.477064], [2.934663, 10.774552, 19.817272], [-0.231136, 2.819325, 17.491448], [5.649891, 9.589781, 19.692744], [3.904078, 9.349815, 17.517795], [0.966471, 5.960454, 15.131835], [6.559733, 8.286881, 12.856098], [3.693008, 4.893314, 15.138292], [1.958855, 4.643119, 12.833122], [7.889403, 11.414967, 15.136838], [6.152642, 11.187809, 12.858217], [3.270688, 7.791366, 15.146303], [1.553561, 7.549502, 12.832968], [5.993988, 6.696426, 15.142364], [4.271266, 6.466048, 12.823457], [1.389877, 3.070566, 15.148477], [-0.345075, 2.841524, 12.849152], [5.573143, 9.606878, 15.169916], [3.838733, 9.363551, 12.837891], [0.82029, 6.015354, 10.493248], [6.390346, 8.315786, 8.278448], [3.573923, 4.930476, 10.486302], [1.728346, 4.647805, 8.295329], [7.793943, 11.438112, 10.517258], [4.643994, 3.634773, 8.285147], [3.217463, 7.799674, 10.455647], [1.488378, 7.572972, 8.284165], [5.890031, 6.686031, 10.480699], [4.21068, 6.378116, 8.120727], [1.278539, 3.039685, 10.493731], [6.96392, 5.360211, 8.155381], [5.45623, 9.637543, 10.544103], [3.832105, 9.448379, 8.091368]]}, "relaxed_by_dft_angstrom": {"symbols": ["Ti", "Ti", "Ti", "Ti", "Ti", "Ti", "Ti", "Ti", "Ti", "Ti", "Ti", "Ti", "Ti", "Ti", "Ti", "Ti", "Ti", "Ti", "Ti", "Ti", "Ti", "Ti", "Ti", "Ti", "Ti", "Ti", "Ti", "Ti", "Ti", "Ti", "Ti", "Re", "Ti", "Ti", "Ti", "Ti", "Ti", "Ti", "Ti", "Ti", "Ti", "Ti", "Ti", "Ti", "Ti", "Ti", "Ti", "Ti", "Ti", "Ti", "Ti", "Ti", "Ti", "Ti", "Ti", "Ti", "Ti", "Ti", "Ti", "Ti", "Ti", "Ti", "Ti", "Ti", "Ti", "Ti", "Ti", "Ti", "Ti", "Ti", "Ti", "Ti", "Ti", "Ti", "Ti", "Ti", "Ti", "Ti", "Ti", "Ti", "Ti", "Ti", "Ti", "Ti"], "cell": [[7.33775, 2.541871, 0.0], [1.46755, 7.625613, 0.0], [-0.807153, 4.109358, 27.962689]], "positions": [[0.154504, 4.485719, 22.1646], [6.026502, 6.197066, 24.513344], [1.626078, 7.099304, 22.190739], [0.169264, 6.174857, 24.486471], [3.073604, 9.510229, 22.2465], [1.595319, 8.725024, 24.507519], [2.989749, 4.502534, 22.275974], [3.072618, 11.252533, 24.517652], [4.523073, 7.014863, 22.24638], [3.059552, 6.203431, 24.506248], [6.015174, 9.566593, 22.293121], [4.542647, 8.719297, 24.507415], [7.451899, 12.174499, 22.230718], [6.01472, 11.302296, 24.473145], [0.164211, 4.502609, 26.828023], [8.317816, 9.693665, 1.185225], [1.630618, 7.04083, 26.859624], [0.998548, 2.094671, 1.203303], [3.093229, 9.563178, 26.858774], [2.485313, 4.619626, 1.235376], [4.574499, 12.120984, 26.851287], [3.94376, 7.164725, 1.170045], [4.570399, 7.032798, 26.85268], [3.912339, 2.08259, 1.195906], [6.037506, 9.583935, 26.840262], [5.415854, 4.642216, 1.198804], [7.518108, 12.12038, 26.860304], [6.878529, 7.16147, 1.186509], [2.49174, 8.018469, 3.417482], [8.39169, 9.956239, 5.688054], [2.476574, 2.844431, 3.615941], [1.021135, 2.406527, 5.840676], [3.976655, 5.524371, 3.563897], [2.573437, 4.735516, 5.791611], [5.46576, 8.003789, 3.509363], [3.927694, 7.557464, 5.746107], [5.37303, 2.948695, 3.490952], [5.560168, 9.831468, 5.874446], [6.940855, 5.427017, 3.56532], [5.437699, 4.777409, 5.829795], [8.359673, 8.008109, 3.574227], [6.953671, 7.257757, 5.835933], [0.974041, 5.924095, 19.743241], [6.646764, 8.255558, 17.489168], [3.76249, 4.924919, 19.750854], [2.048654, 4.634012, 17.483391], [0.64685, 8.85231, 19.717845], [6.238273, 11.199015, 17.518366], [3.280445, 7.794741, 19.834104], [1.6155, 7.529686, 17.46885], [6.03079, 6.668592, 19.773037], [4.332355, 6.478064, 17.486892], [2.873074, 10.775534, 19.789825], [-0.265183, 2.834539, 17.488395], [5.588514, 9.590582, 19.698483], [3.883393, 9.360033, 17.509236], [0.959252, 5.972953, 15.132154], [6.584702, 8.281984, 12.852144], [3.690654, 4.894035, 15.139967], [1.970032, 4.63496, 12.848763], [7.883026, 11.412995, 15.130662], [6.179017, 11.173015, 12.852201], [3.268163, 7.791419, 15.146317], [1.582078, 7.548486, 12.826449], [5.989348, 6.696801, 15.137096], [4.292576, 6.469478, 12.83578], [1.375363, 3.065169, 15.14106], [-0.32675, 2.829232, 12.8318], [5.557774, 9.609119, 15.157163], [3.865299, 9.365755, 12.832329], [0.891847, 5.994827, 10.484284], [6.492321, 8.305263, 8.273652], [3.62568, 4.904952, 10.525505], [1.899202, 4.635424, 8.298928], [7.842545, 11.436378, 10.486612], [4.679782, 3.59923, 8.274937], [3.253305, 7.79811, 10.443665], [1.543213, 7.570186, 8.248129], [5.955912, 6.670318, 10.481747], [4.298707, 6.380192, 8.208208], [1.330394, 3.046534, 10.483664], [7.011002, 5.381127, 8.102081], [5.491783, 9.616414, 10.520618], [3.815564, 9.389416, 8.077621]]}}], "run_times": ["r²SCAN lattice constants in the DFT code (2 atoms): 86 s on 16 vCPUs (Intel Xeon).", "r²SCAN equation of state in the DFT code (2 atoms): 23 s on 16 vCPUs (Intel Xeon).", "vibrations with the learned potential PET-MAD (96 atoms): 45 s on 16 vCPUs (AMD EPYC).", "search for sites, and vibrations, with the learned potential PET-MAD, 4 runs (84 to 112 atoms): 163 to 365 s each on 16 vCPUs (AMD EPYC).", "r²SCAN relaxation, 15 runs (84 to 113 atoms): 31 to 1,045 s each on 16 vCPUs (AMD EPYC, Intel Xeon).", "search for the boundary's structure with the learned potential PET-MAD, 3 runs (84 to 112 atoms): 113 to 236 s each on 16 vCPUs (AMD EPYC, Intel Xeon)."]}